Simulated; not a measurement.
{"material": "S in Au at 600 K", "family": "solutes at the grain boundaries of liners, plugs and other chip metals", "design": {"metal": "Au", "solute": "S", "kelvin": 600}, "subject": "A solute's segregation to high-angle grain boundaries of a metal", "method": "The DFT code: r²SCAN with PAW at 420 eV and Gaussian smearing of 0.2 eV, extrapolated to none, with spin where the host is Co, and a starting spin on solutes that may keep one. One solute lies in a crystal of 96 to 128 atoms, or at one of three high-angle boundaries in a periodic bicrystal of 80 to 112. The learned potential PET-OMat (or PET-MAD, for Ti, and for O and F in Co, Mo and W) picks up to four sites at each, and DFT relaxes them. The boundaries' widths, the harmonic vibrations and the thermal expansion come from such a potential. White and Coghlan's isotherm combines the sites. Each energy is corrected, from DFT's stress, for the strain that the cell would release if the grain could swell or the boundary widen. The boundary's stiffness is the potential's.", "check_against_measurements": {"summary": "No usable free energy of one solute was found measured in any of these metals, so the checks are on others. On fourteen pairs in Cu, Ni, Al, Pt and Nb, the change between two solutes was 0.28 eV off, against 0.46 for predicting no change, and on ten in Fe it was 0.55 against 0.35, mostly since P and S were 1.1 and 0.7 eV too strong, with nearly every large change in the right direction. The measured values were about 0.6 of ours, so the error grows with the strength. Four pairs in hcp metals were checked, which is too few for a verdict. Ca and Y in Mg (−0.37 and −0.25 eV) were near the −0.32 and −0.27 that we derived from single boundaries' profiles (Mouhib 2024, whose own value from the peak is about −0.16, and Robson 2016). Co and Cr in Zr were too strong by 1.2 and 0.5 eV, against tracer diffusion's −0.07 and 0 (Corvalán Moya 2007), and the cause is unchecked. In an as-grown Ru film, which needn't be at equilibrium, one impurity that segregates in our calculation wasn't enriched at the boundaries (Wang and co-workers). Nothing checks the deepest site or the added volume, and the clean boundaries' energies, which the reports print, failed a check against hot metals, by threefold in W and Mo.", "properties": {"free energy of segregation to the boundaries": {"bar": "unchecked", "least_change_taken_as_resolved": "0.7 eV"}}, "failed": {"a clean boundary's energy": "an error in a change of 0.60 in the logarithm, against a bar of 0.30 and 0.50 for predicting no change"}}, "limits": "Three ordered boundaries stand for a polycrystal's. The sites fill independently, so solutes neither attract nor repel one another, beyond their own images 5 to 10 Å away. Whether the solute would dissolve or precipitate isn't tested. A site is set aside if the boundary rebuilds around it and stays so without the solute. In the small cell one grain can slide about 1 Å towards a solute. Such sites are kept, and their number is rough. A solute with no preference comes out near −0.05 eV, since the sites that are counted can make several monolayers. The boundaries in Ti, hcp Co and Au include twins or other boundaries of low energy, since some that are more general rebuild in the potential. r²SCAN in the DFT code gives hcp Co a fault of −75 mJ/m², against a measured 27 (Korner 1983), and magnetises Pd, which is held nonmagnetic here. The causes are unchecked. A solute with spin starts from one state in each cell, and no lower one is sought. In test cells of non-magnetic metals, of which only Cu's had a grain boundary, other starts lowered none by more than 0.13 eV, except Co in Au (0.7 eV). At the twist boundaries of Ti and hcp Co, the k-mesh lacks some of the cell's symmetry along its long axis, which the DFT code may warn of. The effect wasn't measured.", "values": [{"property": "volume that one dissolved atom adds", "value": 5.028, "unit": "Å³"}, {"property": "free energy of segregation to the boundaries", "value": -0.721, "unit": "eV"}, {"property": "segregation energy at the deepest site that was calculated", "value": -0.763, "unit": "eV"}], "free_energy_of_segregation_eV_by_kelvin": {"400": -0.681, "500": -0.698, "600": -0.721, "700": -0.748, "800": -0.779, "900": -0.813}, "report": "Au is fcc here, with a = 4.124 Å and a bulk modulus of 153 GPa.\nIn the grain, S (in place of one Au, 3 neighbours at 2.50 Å and the next at 3.03) changes the volume by +5.03 Å³, or +29% of one Au atom's. The learned potential PET-OMat relaxed that cell, and r²SCAN relaxed it further.\nThe energy to move one S from the grain to each site, without vibrations, so that a negative one attracts it. The learned potential PET-OMat picked and first relaxed these sites, and r²SCAN in the DFT code relaxed them further wherever its forces asked for that. A site's number names a place in that clean boundary, and is the same for every solute in this metal. Its count can take in other sites that are nearly alike.\n  Σ9(221) tilt, clean 0.28 J/m² at 0 K:\n    -0.50 eV, counted as 7.8 sites/nm² (in place of one Au, 1.3 Å from site 2, with like sites only 2.92 Å apart, 5 neighbours at 2.48–2.72 Å and the next at 3.23)\n    -0.44 eV, counted as 3.9 sites/nm² (in place of one Au, 0.6 Å from site 3, with like sites only 2.92 Å apart, 10 neighbours at 2.49–3.36 Å and the next at 3.80)\n    -0.43 eV, counted as 3.9 sites/nm² (in place of one Au, 0.6 Å from site 3, with like sites only 2.92 Å apart, 5 neighbours at 2.50–2.78 Å and the next at 3.12)\n    -0.37 eV, counted as 7.8 sites/nm² (interstitial, with like sites only 2.91 Å apart, 8 neighbours at 2.46–3.09 Å and the next at 3.61)\n  Σ11(113) tilt, clean 0.12 J/m² at 0 K:\n    -0.43 eV, counted as 14.2 sites/nm² (in place of one Au, 0.8 Å from site 1, with like sites only 2.75 Å apart, 4 neighbours at 2.48–2.56 Å and the next at 3.02)\n    -0.34 eV, counted as 14.2 sites/nm² (in place of one Au, 0.8 Å from site 2, with like sites only 2.92 Å apart, 7 neighbours at 2.49–3.06 Å and the next at 3.33)\n    -0.30 eV, counted as 7.1 sites/nm² (in place of one Au, 0.8 Å from site 3, with like sites only 2.92 Å apart, 3 neighbours at 2.44–2.54 Å and the next at 2.88)\n  Σ5(100) twist, clean 0.32 J/m² at 0 K:\n    -0.76 eV, counted as 9.4 sites/nm² (in place of one Au, 1.0 Å from site 1, with like sites only 2.70 Å apart, 4 neighbours at 2.40–2.55 Å and the next at 3.07)\n    -0.67 eV, counted as 2.4 sites/nm² (in place of one Au, 1.3 Å from site 1, with like sites only 2.70 Å apart, 4 neighbours at 2.39–2.53 Å and the next at 3.00)\n    -0.59 eV, counted as 18.8 sites/nm² (in place of one Au, 1.4 Å from site 3, 4 neighbours at 2.42–2.68 Å and the next at 3.01)\n    -0.49 eV, counted as 9.4 sites/nm² (interstitial, 4 neighbours at 2.39–2.46 Å and the next at 2.91)\n    Sites set aside, since the metal stayed rebuilt in the potential once the solute was gone: 2.\nTo the three boundaries together, at 600 K and a quarter of a monolayer, the free energy of segregation is -0.72 eV. It would be -0.65 without the vibrations and thermal expansion, which are the learned potential's, on the structures that it relaxed.", "cells": [{"cell": "clean grain", "k_mesh": [3, 3, 3], "energy_eV": -1421658.6467192245, "stress_GPa": [[0.0945, -0.0, -0.0], [-0.0, 0.0945, 0.0], [-0.0, 0.0, 0.0945]], "total_site_moment_bohr_magnetons": 0.0, "start_made_by": "the ideal lattice", "start_angstrom": {"symbols": ["Au", "Au", "Au", "Au", "Au", "Au", "Au", "Au", "Au", "Au", "Au", "Au", "Au", "Au", "Au", "Au", "Au", "Au", "Au", "Au", "Au", "Au", "Au", "Au", "Au", "Au", "Au", "Au", "Au", "Au", "Au", "Au", "Au", "Au", "Au", "Au", "Au", "Au", "Au", "Au", "Au", "Au", "Au", "Au", "Au", "Au", "Au", "Au", "Au", "Au", "Au", "Au", "Au", "Au", "Au", "Au", "Au", "Au", "Au", "Au", "Au", "Au", "Au", "Au", "Au", "Au", "Au", "Au", "Au", "Au", "Au", "Au", "Au", "Au", "Au", "Au", "Au", "Au", "Au", "Au", "Au", "Au", "Au", "Au", "Au", "Au", "Au", "Au", "Au", "Au", "Au", "Au", "Au", "Au", "Au", "Au", "Au", "Au", "Au", "Au", "Au", "Au", "Au", "Au", "Au", "Au", "Au", "Au"], "cell": [[12.3729, 0.0, 0.0], [0.0, 12.3729, 0.0], [0.0, 0.0, 12.3729]], "positions": [[0.0, 0.0, 0.0], [0.0, 2.06215, 2.06215], [2.06215, 0.0, 2.06215], [2.06215, 2.06215, 0.0], [0.0, 0.0, 4.1243], [0.0, 2.06215, 6.18645], [2.06215, 0.0, 6.18645], [2.06215, 2.06215, 4.1243], [0.0, 0.0, 8.2486], [0.0, 2.06215, 10.31075], [2.06215, 0.0, 10.31075], [2.06215, 2.06215, 8.2486], [0.0, 4.1243, 0.0], [0.0, 6.18645, 2.06215], [2.06215, 4.1243, 2.06215], [2.06215, 6.18645, 0.0], [0.0, 4.1243, 4.1243], [0.0, 6.18645, 6.18645], [2.06215, 4.1243, 6.18645], [2.06215, 6.18645, 4.1243], [0.0, 4.1243, 8.2486], [0.0, 6.18645, 10.31075], [2.06215, 4.1243, 10.31075], [2.06215, 6.18645, 8.2486], [0.0, 8.2486, 0.0], [0.0, 10.31075, 2.06215], [2.06215, 8.2486, 2.06215], [2.06215, 10.31075, 0.0], [0.0, 8.2486, 4.1243], [0.0, 10.31075, 6.18645], [2.06215, 8.2486, 6.18645], [2.06215, 10.31075, 4.1243], [0.0, 8.2486, 8.2486], [0.0, 10.31075, 10.31075], [2.06215, 8.2486, 10.31075], [2.06215, 10.31075, 8.2486], [4.1243, 0.0, 0.0], [4.1243, 2.06215, 2.06215], [6.18645, 0.0, 2.06215], [6.18645, 2.06215, 0.0], [4.1243, 0.0, 4.1243], [4.1243, 2.06215, 6.18645], [6.18645, 0.0, 6.18645], [6.18645, 2.06215, 4.1243], [4.1243, 0.0, 8.2486], [4.1243, 2.06215, 10.31075], [6.18645, 0.0, 10.31075], [6.18645, 2.06215, 8.2486], [4.1243, 4.1243, 0.0], [4.1243, 6.18645, 2.06215], [6.18645, 4.1243, 2.06215], [6.18645, 6.18645, 0.0], [4.1243, 4.1243, 4.1243], [4.1243, 6.18645, 6.18645], [6.18645, 4.1243, 6.18645], [6.18645, 6.18645, 4.1243], [4.1243, 4.1243, 8.2486], [4.1243, 6.18645, 10.31075], [6.18645, 4.1243, 10.31075], [6.18645, 6.18645, 8.2486], [4.1243, 8.2486, 0.0], [4.1243, 10.31075, 2.06215], [6.18645, 8.2486, 2.06215], [6.18645, 10.31075, 0.0], [4.1243, 8.2486, 4.1243], [4.1243, 10.31075, 6.18645], [6.18645, 8.2486, 6.18645], [6.18645, 10.31075, 4.1243], [4.1243, 8.2486, 8.2486], [4.1243, 10.31075, 10.31075], [6.18645, 8.2486, 10.31075], [6.18645, 10.31075, 8.2486], [8.2486, 0.0, 0.0], [8.2486, 2.06215, 2.06215], [10.31075, 0.0, 2.06215], [10.31075, 2.06215, 0.0], [8.2486, 0.0, 4.1243], [8.2486, 2.06215, 6.18645], [10.31075, 0.0, 6.18645], [10.31075, 2.06215, 4.1243], [8.2486, 0.0, 8.2486], [8.2486, 2.06215, 10.31075], [10.31075, 0.0, 10.31075], [10.31075, 2.06215, 8.2486], [8.2486, 4.1243, 0.0], [8.2486, 6.18645, 2.06215], [10.31075, 4.1243, 2.06215], [10.31075, 6.18645, 0.0], [8.2486, 4.1243, 4.1243], [8.2486, 6.18645, 6.18645], [10.31075, 4.1243, 6.18645], [10.31075, 6.18645, 4.1243], [8.2486, 4.1243, 8.2486], [8.2486, 6.18645, 10.31075], [10.31075, 4.1243, 10.31075], [10.31075, 6.18645, 8.2486], [8.2486, 8.2486, 0.0], [8.2486, 10.31075, 2.06215], [10.31075, 8.2486, 2.06215], [10.31075, 10.31075, 0.0], [8.2486, 8.2486, 4.1243], [8.2486, 10.31075, 6.18645], [10.31075, 8.2486, 6.18645], [10.31075, 10.31075, 4.1243], [8.2486, 8.2486, 8.2486], [8.2486, 10.31075, 10.31075], [10.31075, 8.2486, 10.31075], [10.31075, 10.31075, 8.2486]]}, "relaxed_by_dft_angstrom": {"symbols": ["Au", "Au", "Au", "Au", "Au", "Au", "Au", "Au", "Au", "Au", "Au", "Au", "Au", "Au", "Au", "Au", "Au", "Au", "Au", "Au", "Au", "Au", "Au", "Au", "Au", "Au", "Au", "Au", "Au", "Au", "Au", "Au", "Au", "Au", "Au", "Au", "Au", "Au", "Au", "Au", "Au", "Au", "Au", "Au", "Au", "Au", "Au", "Au", "Au", "Au", "Au", "Au", "Au", "Au", "Au", "Au", "Au", "Au", "Au", "Au", "Au", "Au", "Au", "Au", "Au", "Au", "Au", "Au", "Au", "Au", "Au", "Au", "Au", "Au", "Au", "Au", "Au", "Au", "Au", "Au", "Au", "Au", "Au", "Au", "Au", "Au", "Au", "Au", "Au", "Au", "Au", "Au", "Au", "Au", "Au", "Au", "Au", "Au", "Au", "Au", "Au", "Au", "Au", "Au", "Au", "Au", "Au", "Au"], "cell": [[12.3729, 0.0, 0.0], [0.0, 12.3729, 0.0], [0.0, 0.0, 12.3729]], "positions": [[0.0, 0.0, 0.0], [0.0, 2.06215, 2.06215], [2.06215, 0.0, 2.06215], [2.06215, 2.06215, 0.0], [0.0, 0.0, 4.1243], [0.0, 2.06215, 6.18645], [2.06215, 0.0, 6.18645], [2.06215, 2.06215, 4.1243], [0.0, 0.0, 8.2486], [0.0, 2.06215, 10.31075], [2.06215, 0.0, 10.31075], [2.06215, 2.06215, 8.2486], [0.0, 4.1243, 0.0], [0.0, 6.18645, 2.06215], [2.06215, 4.1243, 2.06215], [2.06215, 6.18645, 0.0], [0.0, 4.1243, 4.1243], [0.0, 6.18645, 6.18645], [2.06215, 4.1243, 6.18645], [2.06215, 6.18645, 4.1243], [0.0, 4.1243, 8.2486], [0.0, 6.18645, 10.31075], [2.06215, 4.1243, 10.31075], [2.06215, 6.18645, 8.2486], [0.0, 8.2486, 0.0], [0.0, 10.31075, 2.06215], [2.06215, 8.2486, 2.06215], [2.06215, 10.31075, 0.0], [0.0, 8.2486, 4.1243], [0.0, 10.31075, 6.18645], [2.06215, 8.2486, 6.18645], [2.06215, 10.31075, 4.1243], [0.0, 8.2486, 8.2486], [0.0, 10.31075, 10.31075], [2.06215, 8.2486, 10.31075], [2.06215, 10.31075, 8.2486], [4.1243, 0.0, 0.0], [4.1243, 2.06215, 2.06215], [6.18645, 0.0, 2.06215], [6.18645, 2.06215, 0.0], [4.1243, 0.0, 4.1243], [4.1243, 2.06215, 6.18645], [6.18645, 0.0, 6.18645], [6.18645, 2.06215, 4.1243], [4.1243, 0.0, 8.2486], [4.1243, 2.06215, 10.31075], [6.18645, 0.0, 10.31075], [6.18645, 2.06215, 8.2486], [4.1243, 4.1243, 0.0], [4.1243, 6.18645, 2.06215], [6.18645, 4.1243, 2.06215], [6.18645, 6.18645, 0.0], [4.1243, 4.1243, 4.1243], [4.1243, 6.18645, 6.18645], [6.18645, 4.1243, 6.18645], [6.18645, 6.18645, 4.1243], [4.1243, 4.1243, 8.2486], [4.1243, 6.18645, 10.31075], [6.18645, 4.1243, 10.31075], [6.18645, 6.18645, 8.2486], [4.1243, 8.2486, 0.0], [4.1243, 10.31075, 2.06215], [6.18645, 8.2486, 2.06215], [6.18645, 10.31075, 0.0], [4.1243, 8.2486, 4.1243], [4.1243, 10.31075, 6.18645], [6.18645, 8.2486, 6.18645], [6.18645, 10.31075, 4.1243], [4.1243, 8.2486, 8.2486], [4.1243, 10.31075, 10.31075], [6.18645, 8.2486, 10.31075], [6.18645, 10.31075, 8.2486], [8.2486, 0.0, 0.0], [8.2486, 2.06215, 2.06215], [10.31075, 0.0, 2.06215], [10.31075, 2.06215, 0.0], [8.2486, 0.0, 4.1243], [8.2486, 2.06215, 6.18645], [10.31075, 0.0, 6.18645], [10.31075, 2.06215, 4.1243], [8.2486, 0.0, 8.2486], [8.2486, 2.06215, 10.31075], [10.31075, 0.0, 10.31075], [10.31075, 2.06215, 8.2486], [8.2486, 4.1243, 0.0], [8.2486, 6.18645, 2.06215], [10.31075, 4.1243, 2.06215], [10.31075, 6.18645, 0.0], [8.2486, 4.1243, 4.1243], [8.2486, 6.18645, 6.18645], [10.31075, 4.1243, 6.18645], [10.31075, 6.18645, 4.1243], [8.2486, 4.1243, 8.2486], [8.2486, 6.18645, 10.31075], [10.31075, 4.1243, 10.31075], [10.31075, 6.18645, 8.2486], [8.2486, 8.2486, 0.0], [8.2486, 10.31075, 2.06215], [10.31075, 8.2486, 2.06215], [10.31075, 10.31075, 0.0], [8.2486, 8.2486, 4.1243], [8.2486, 10.31075, 6.18645], [10.31075, 8.2486, 6.18645], [10.31075, 10.31075, 4.1243], [8.2486, 8.2486, 8.2486], [8.2486, 10.31075, 10.31075], [10.31075, 8.2486, 10.31075], [10.31075, 10.31075, 8.2486]]}}, {"cell": "grain with one S", "site": "in place of one Au, 3 neighbours at 2.50 Å and the next at 3.03", "energy_from_the_grain_eV": 0.0, "k_mesh": [3, 3, 3], "energy_eV": -1409399.559643686, "stress_GPa": [[-0.3111, -0.0465, -0.0465], [-0.0465, -0.3111, 0.0465], [-0.0465, 0.0465, -0.3111]], "total_site_moment_bohr_magnetons": 0.0, "start_made_by": "relaxation in the learned potential PET-OMat", "start_angstrom": {"symbols": ["S", "Au", "Au", "Au", "Au", "Au", "Au", "Au", "Au", "Au", "Au", "Au", "Au", "Au", "Au", "Au", "Au", "Au", "Au", "Au", "Au", "Au", "Au", "Au", "Au", "Au", "Au", "Au", "Au", "Au", "Au", "Au", "Au", "Au", "Au", "Au", "Au", "Au", "Au", "Au", "Au", "Au", "Au", "Au", "Au", "Au", "Au", "Au", "Au", "Au", "Au", "Au", "Au", "Au", "Au", "Au", "Au", "Au", "Au", "Au", "Au", "Au", "Au", "Au", "Au", "Au", "Au", "Au", "Au", "Au", "Au", "Au", "Au", "Au", "Au", "Au", "Au", "Au", "Au", "Au", "Au", "Au", "Au", "Au", "Au", "Au", "Au", "Au", "Au", "Au", "Au", "Au", "Au", "Au", "Au", "Au", "Au", "Au", "Au", "Au", "Au", "Au", "Au", "Au", "Au", "Au", "Au", "Au"], "cell": [[12.3729, 0.0, 0.0], [0.0, 12.3729, 0.0], [0.0, 0.0, 12.3729]], "positions": [[0.443912, -0.440267, -0.436995], [0.009613, 2.027066, 2.030338], [2.077145, 0.018187, 2.093132], [2.077145, 2.08986, 0.021459], [0.000303, 0.003342, 4.110011], [-0.014512, 2.078024, 6.178877], [2.049933, 0.017131, 6.195763], [2.049659, 2.076007, 4.128038], [-0.0128, 0.016445, 8.237414], [-0.014543, 2.08986, 10.302672], [2.153257, 0.102259, 10.22656], [2.05024, 2.123117, 8.216283], [0.000303, 4.106739, 0.006614], [-0.014512, 6.175605, 2.081296], [2.049659, 4.124766, 2.079279], [2.049933, 6.19249, 0.020404], [-0.011685, 4.138264, 4.141536], [-0.010515, 6.213076, 6.216348], [2.0563, 4.14449, 6.180802], [2.0563, 6.17753, 4.147762], [-0.011973, 4.159031, 8.249981], [-0.013487, 6.19249, 10.329884], [2.060769, 4.139594, 10.319048], [2.059432, 6.197816, 8.262005], [-0.0128, 8.234141, 0.019717], [-0.014543, 10.2994, 2.093132], [2.05024, 8.213011, 2.126389], [2.153257, 10.223288, 0.105531], [-0.011973, 8.246709, 4.162303], [-0.013487, 10.326612, 6.195763], [2.059432, 8.258733, 6.201088], [2.060769, 10.315776, 4.142866], [-0.025403, 8.251371, 8.254643], [-0.098614, 10.223288, 10.22656], [2.051458, 8.252418, 10.328359], [2.051458, 10.325087, 8.25569], [4.142403, 0.016445, 0.019717], [4.131724, 2.070971, 2.074243], [6.20094, 0.018157, 2.081296], [6.20094, 2.078024, 0.021429], [4.129836, 0.015618, 4.162303], [4.122051, 2.084603, 6.187048], [6.163469, 0.01416, 6.216348], [6.194327, 2.070769, 4.12967], [4.125174, 0.029048, 8.254643], [4.163534, 2.123117, 10.329577], [6.184054, 0.017131, 10.329884], [6.192769, 2.084603, 8.257766], [4.129836, 4.159031, 0.01889], [4.122051, 6.183776, 2.087875], [6.194327, 4.126398, 2.074041], [6.163469, 6.213076, 0.017432], [4.128314, 4.126706, 4.129978], [4.123281, 6.197373, 6.200645], [6.189246, 4.132983, 6.190571], [6.189246, 6.187299, 4.136256], [4.128493, 4.145928, 8.251324], [4.117812, 6.197816, 10.320385], [6.199015, 4.14449, 10.323517], [6.179172, 6.197373, 8.256536], [4.125174, 8.251371, 0.03232], [4.163534, 10.326305, 2.126389], [6.192769, 8.254493, 2.087875], [6.184054, 10.326612, 0.020404], [4.128493, 8.248052, 4.1492], [4.117812, 10.317112, 6.201088], [6.179172, 8.253263, 6.200645], [6.199015, 10.320245, 4.147762], [4.109945, 8.2666, 8.269872], [4.124127, 10.325087, 10.328359], [6.178729, 8.258733, 10.320385], [6.178729, 10.317112, 8.262005], [8.269806, 0.003342, 0.006614], [8.274521, 2.055368, 2.058641], [10.349479, -0.005968, 2.030338], [10.349479, 2.027066, -0.002696], [8.238281, 0.015329, 4.141536], [8.250146, 2.070769, 6.18549], [10.298521, 0.018157, 6.178877], [10.321176, 2.055368, 4.105296], [8.217514, 0.015618, 8.249981], [8.251779, 2.076007, 10.330158], [10.286685, 0.018187, 10.302672], [10.305574, 2.070971, 8.248093], [8.238281, 4.138264, 0.018602], [8.250146, 6.182218, 2.074041], [10.321176, 4.102023, 2.058641], [10.298521, 6.175605, 0.021429], [8.25616, 4.120385, 4.123657], [8.243561, 6.187299, 6.190571], [10.305776, 4.126398, 6.18549], [10.305776, 6.182218, 4.12967], [8.249839, 4.126706, 8.251503], [8.232054, 6.17753, 10.323517], [10.300538, 4.124766, 10.330158], [10.291942, 6.183776, 8.257766], [8.217514, 8.246709, 0.01889], [8.251779, 10.326886, 2.079279], [10.305574, 8.244821, 2.074243], [10.286685, 10.2994, 0.021459], [8.249839, 8.248231, 4.129978], [8.232054, 10.320245, 6.180802], [10.291942, 8.254493, 6.187048], [10.300538, 10.326886, 4.128038], [8.230617, 8.248052, 8.251324], [8.236951, 10.315776, 10.319048], [10.253428, 8.213011, 10.329577], [10.253428, 10.326305, 8.216283]]}, "relaxed_by_dft_angstrom": {"symbols": ["S", "Au", "Au", "Au", "Au", "Au", "Au", "Au", "Au", "Au", "Au", "Au", "Au", "Au", "Au", "Au", "Au", "Au", "Au", "Au", "Au", "Au", "Au", "Au", "Au", "Au", "Au", "Au", "Au", "Au", "Au", "Au", "Au", "Au", "Au", "Au", "Au", "Au", "Au", "Au", "Au", "Au", "Au", "Au", "Au", "Au", "Au", "Au", "Au", "Au", "Au", "Au", "Au", "Au", "Au", "Au", "Au", "Au", "Au", "Au", "Au", "Au", "Au", "Au", "Au", "Au", "Au", "Au", "Au", "Au", "Au", "Au", "Au", "Au", "Au", "Au", "Au", "Au", "Au", "Au", "Au", "Au", "Au", "Au", "Au", "Au", "Au", "Au", "Au", "Au", "Au", "Au", "Au", "Au", "Au", "Au", "Au", "Au", "Au", "Au", "Au", "Au", "Au", "Au", "Au", "Au", "Au", "Au"], "cell": [[12.3729, 0.0, 0.0], [0.0, 12.3729, 0.0], [0.0, 0.0, 12.3729]], "positions": [[0.402721, -0.399076, -0.395804], [0.003099, 2.036291, 2.039563], [2.067936, 0.021512, 2.100678], [2.067936, 2.097406, 0.024784], [-0.005801, 0.009445, 4.120393], [-0.008192, 2.074853, 6.182917], [2.05872, 0.010185, 6.194232], [2.053586, 2.074624, 4.128475], [-0.015583, 0.019228, 8.236934], [-0.017868, 2.097406, 10.311881], [2.134269, 0.1025, 10.245548], [2.056631, 2.110503, 8.223432], [-0.005801, 4.117121, 0.012718], [-0.008192, 6.179645, 2.078125], [2.053586, 4.125203, 2.077896], [2.05872, 6.19096, 0.013457], [-0.008467, 4.141319, 4.144591], [-0.006434, 6.204939, 6.208211], [2.062859, 4.137206, 6.182023], [2.062859, 6.178751, 4.140478], [-0.006528, 4.147029, 8.246337], [-0.00654, 6.19096, 10.321097], [2.063074, 4.135848, 10.316743], [2.061033, 6.196235, 8.258638], [-0.015583, 8.233662, 0.0225], [-0.017868, 10.308609, 2.100678], [2.056631, 8.22016, 2.113775], [2.134269, 10.242276, 0.105772], [-0.006528, 8.243065, 4.150301], [-0.00654, 10.317825, 6.194232], [2.061033, 8.255366, 6.199508], [2.063074, 10.313471, 4.13912], [-0.017458, 8.254228, 8.2575], [-0.098855, 10.242276, 10.245548], [2.048197, 8.261807, 10.33162], [2.048197, 10.328348, 8.26508], [4.142883, 0.019228, 0.0225], [4.128015, 2.069565, 2.072838], [6.1969, 0.011837, 2.078125], [6.1969, 2.074853, 0.015109], [4.13348, 0.010173, 4.150301], [4.128663, 2.077559, 6.185505], [6.171606, 0.010079, 6.208211], [6.193097, 2.072204, 4.128595], [4.122317, 0.021102, 8.2575], [4.156385, 2.110503, 10.323186], [6.185584, 0.010185, 10.321097], [6.194311, 2.077559, 8.251154], [4.13348, 4.147029, 0.013445], [4.128663, 6.182233, 2.080831], [6.193097, 4.125323, 2.075476], [6.171606, 6.204939, 0.013351], [4.129164, 4.128333, 4.131606], [4.12077, 6.198523, 6.201795], [6.186864, 4.134027, 6.192953], [6.186864, 6.189681, 4.137299], [4.129751, 4.142037, 8.250066], [4.121179, 6.196235, 10.318784], [6.197794, 4.137206, 10.316958], [6.178022, 6.198523, 8.259047], [4.122317, 8.254228, 0.024375], [4.156385, 10.319914, 2.113775], [6.194311, 8.247882, 2.080831], [6.185584, 10.317825, 0.013457], [4.129751, 8.246794, 4.145309], [4.121179, 10.315511, 6.199508], [6.178022, 8.255774, 6.201795], [6.197794, 10.313685, 4.140478], [4.11062, 8.265925, 8.269197], [4.114737, 10.328348, 10.33162], [6.180309, 8.255366, 10.318784], [6.180309, 10.315511, 8.258638], [8.259424, 0.009445, 0.012718], [8.267434, 2.060158, 2.06343], [10.340254, 0.000546, 2.039563], [10.340254, 2.036291, 0.003818], [8.235226, 0.012112, 4.144591], [8.251222, 2.072204, 6.18672], [10.301692, 0.011837, 6.182917], [10.316387, 2.060158, 4.112383], [8.229515, 0.010173, 8.246337], [8.251342, 2.074624, 10.326231], [10.279139, 0.021512, 10.311881], [10.306979, 2.069565, 8.251802], [8.235226, 4.141319, 0.015384], [8.251222, 6.183448, 2.075476], [10.316387, 4.10911, 2.06343], [10.301692, 6.179645, 0.015109], [8.253103, 4.123441, 4.126713], [8.242518, 6.189681, 6.192953], [10.304341, 4.125323, 6.18672], [10.304341, 6.183448, 4.128595], [8.248211, 4.128333, 8.250653], [8.239339, 6.178751, 10.316958], [10.301921, 4.125203, 10.326231], [10.298986, 6.182233, 8.251154], [8.229515, 8.243065, 0.013445], [8.251342, 10.322959, 2.077896], [10.306979, 8.24853, 2.072838], [10.279139, 10.308609, 0.024784], [8.248211, 8.247381, 4.131606], [8.239339, 10.313685, 6.182023], [10.298986, 8.247882, 6.185505], [10.301921, 10.322959, 4.128475], [8.234507, 8.246794, 8.250066], [8.240697, 10.313471, 10.316743], [10.266042, 8.22016, 10.323186], [10.266042, 10.319914, 8.223432]]}}, {"cell": "clean Σ9(221) tilt boundary", "k_mesh": [4, 4, 2], "energy_eV": -1263693.6479817806, "stress_GPa": [[1.8215, -0.0, -0.0], [-0.0, 0.8446, -0.0224], [-0.0, -0.0224, 0.1522]], "total_site_moment_bohr_magnetons": 0.0, "start_made_by": "relaxation in the learned potential PET-OMat", "start_angstrom": {"symbols": ["Au", "Au", "Au", "Au", "Au", "Au", "Au", "Au", "Au", "Au", "Au", "Au", "Au", "Au", "Au", "Au", "Au", "Au", "Au", "Au", "Au", "Au", "Au", "Au", "Au", "Au", "Au", "Au", "Au", "Au", "Au", "Au", "Au", "Au", "Au", "Au", "Au", "Au", "Au", "Au", "Au", "Au", "Au", "Au", "Au", "Au", "Au", "Au", "Au", "Au", "Au", "Au", "Au", "Au", "Au", "Au", "Au", "Au", "Au", "Au", "Au", "Au", "Au", "Au", "Au", "Au", "Au", "Au", "Au", "Au", "Au", "Au", "Au", "Au", "Au", "Au", "Au", "Au", "Au", "Au", "Au", "Au", "Au", "Au", "Au", "Au", "Au", "Au", "Au", "Au", "Au", "Au", "Au", "Au", "Au", "Au"], "cell": [[8.748961, -0.0, -0.0], [-0.0, 8.748961, -0.0], [-0.0, 0.874896, 22.723757]], "positions": [[0.733412, 8.960013, 17.651786], [2.191572, 2.654693, 18.190773], [0.733412, 5.008933, 18.8799], [2.191572, 7.443583, 19.701152], [0.733412, 1.157521, 20.371398], [2.191572, 3.588873, 20.951993], [0.733412, 5.997183, 21.730097], [2.191572, 8.419217, 22.417087], [0.733412, 1.274692, 0.333305], [2.191572, 3.696726, 1.020296], [0.733412, 6.105035, 1.798399], [2.191572, 8.536388, 2.378995], [0.733412, 2.250326, 3.049241], [2.191572, 4.684976, 3.870492], [0.733412, 7.039216, 4.559619], [2.191572, 0.733896, 5.098607], [2.191572, 6.579051, 16.989356], [0.733412, 2.227644, 15.759791], [2.191572, 4.598527, 15.063931], [0.733412, 7.06246, 14.569688], [2.191572, 0.665099, 13.858661], [0.733412, 3.07793, 13.030464], [2.191572, 5.591557, 12.386317], [0.733412, 8.031318, 11.790418], [2.191572, 1.662591, 10.959975], [0.733412, 4.102352, 10.364076], [2.191572, 6.615979, 9.719929], [0.733412, 9.02881, 8.891731], [2.191572, 2.631449, 8.180705], [0.733412, 5.095382, 7.686462], [2.191572, 7.466265, 6.990602], [0.733412, 3.114858, 5.761037], [3.649732, 8.960013, 17.651786], [5.107893, 2.654693, 18.190773], [3.649732, 5.008933, 18.8799], [5.107893, 7.443583, 19.701152], [3.649732, 1.157521, 20.371398], [5.107893, 3.588873, 20.951993], [3.649732, 5.997183, 21.730097], [5.107893, 8.419217, 22.417087], [3.649732, 1.274692, 0.333305], [5.107893, 3.696726, 1.020296], [3.649732, 6.105035, 1.798399], [5.107893, 8.536388, 2.378995], [3.649732, 2.250326, 3.049241], [5.107893, 4.684976, 3.870492], [3.649732, 7.039216, 4.559619], [5.107893, 0.733896, 5.098607], [5.107893, 6.579051, 16.989356], [3.649732, 2.227644, 15.759791], [5.107893, 4.598527, 15.063931], [3.649732, 7.06246, 14.569688], [5.107893, 0.665099, 13.858661], [3.649732, 3.07793, 13.030464], [5.107893, 5.591557, 12.386317], [3.649732, 8.031318, 11.790418], [5.107893, 1.662591, 10.959975], [3.649732, 4.102352, 10.364076], [5.107893, 6.615979, 9.719929], [3.649732, 9.02881, 8.891731], [5.107893, 2.631449, 8.180705], [3.649732, 5.095382, 7.686462], [5.107893, 7.466265, 6.990602], [3.649732, 3.114858, 5.761037], [6.566053, 8.960013, 17.651786], [8.024213, 2.654693, 18.190773], [6.566053, 5.008933, 18.8799], [8.024213, 7.443583, 19.701152], [6.566053, 1.157521, 20.371398], [8.024213, 3.588873, 20.951993], [6.566053, 5.997183, 21.730097], [8.024213, 8.419217, 22.417087], [6.566053, 1.274692, 0.333305], [8.024213, 3.696726, 1.020296], [6.566053, 6.105035, 1.798399], [8.024213, 8.536388, 2.378995], [6.566053, 2.250326, 3.049241], [8.024213, 4.684976, 3.870492], [6.566053, 7.039216, 4.559619], [8.024213, 0.733896, 5.098607], [8.024213, 6.579051, 16.989356], [6.566053, 2.227644, 15.759791], [8.024213, 4.598527, 15.063931], [6.566053, 7.06246, 14.569688], [8.024213, 0.665099, 13.858661], [6.566053, 3.07793, 13.030464], [8.024213, 5.591557, 12.386317], [6.566053, 8.031318, 11.790418], [8.024213, 1.662591, 10.959975], [6.566053, 4.102352, 10.364076], [8.024213, 6.615979, 9.719929], [6.566053, 9.02881, 8.891731], [8.024213, 2.631449, 8.180705], [6.566053, 5.095382, 7.686462], [8.024213, 7.466265, 6.990602], [6.566053, 3.114858, 5.761037]]}, "relaxed_by_dft_angstrom": {"symbols": ["Au", "Au", "Au", "Au", "Au", "Au", "Au", "Au", "Au", "Au", "Au", "Au", "Au", "Au", "Au", "Au", "Au", "Au", "Au", "Au", "Au", "Au", "Au", "Au", "Au", "Au", "Au", "Au", "Au", "Au", "Au", "Au", "Au", "Au", "Au", "Au", "Au", "Au", "Au", "Au", "Au", "Au", "Au", "Au", "Au", "Au", "Au", "Au", "Au", "Au", "Au", "Au", "Au", "Au", "Au", "Au", "Au", "Au", "Au", "Au", "Au", "Au", "Au", "Au", "Au", "Au", "Au", "Au", "Au", "Au", "Au", "Au", "Au", "Au", "Au", "Au", "Au", "Au", "Au", "Au", "Au", "Au", "Au", "Au", "Au", "Au", "Au", "Au", "Au", "Au", "Au", "Au", "Au", "Au", "Au", "Au"], "cell": [[8.748961, 0.0, 0.0], [0.0, 8.748961, 0.0], [0.0, 0.874896, 22.723757]], "positions": [[0.733412, 8.955521, 17.629233], [2.191572, 2.656861, 18.177018], [0.733412, 5.007063, 18.882518], [2.191572, 7.455437, 19.694462], [0.733412, 1.166417, 20.348328], [2.191572, 3.591299, 20.96301], [0.733412, 6.002419, 21.722182], [2.191572, 8.431066, 22.413244], [0.733412, 1.262843, 0.337149], [2.191572, 3.69149, 1.02821], [0.733412, 6.10261, 1.787383], [2.191572, 8.527492, 2.402065], [0.733412, 2.238472, 3.055931], [2.191572, 4.686846, 3.867875], [0.733412, 7.037048, 4.573375], [2.191572, 0.738388, 5.12116], [2.191572, 6.568374, 16.993431], [0.733412, 2.22723, 15.748321], [2.191572, 4.59751, 15.075037], [0.733412, 7.068918, 14.577137], [2.191572, 0.666951, 13.856788], [0.733412, 3.088457, 13.025806], [2.191572, 5.590352, 12.39871], [0.733412, 8.030089, 11.785881], [2.191572, 1.66382, 10.964511], [0.733412, 4.103557, 10.351683], [2.191572, 6.605452, 9.724587], [0.733412, 9.026958, 8.893605], [2.191572, 2.624991, 8.173255], [0.733412, 5.096399, 7.675355], [2.191572, 7.466679, 7.002071], [0.733412, 3.125535, 5.756962], [3.649732, 8.955521, 17.629233], [5.107893, 2.656861, 18.177018], [3.649732, 5.007063, 18.882518], [5.107893, 7.455437, 19.694462], [3.649732, 1.166417, 20.348328], [5.107893, 3.591299, 20.96301], [3.649732, 6.002419, 21.722182], [5.107893, 8.431066, 22.413244], [3.649732, 1.262843, 0.337149], [5.107893, 3.69149, 1.02821], [3.649732, 6.10261, 1.787383], [5.107893, 8.527492, 2.402065], [3.649732, 2.238472, 3.055931], [5.107893, 4.686846, 3.867875], [3.649732, 7.037048, 4.573375], [5.107893, 0.738388, 5.12116], [5.107893, 6.568374, 16.993431], [3.649732, 2.22723, 15.748321], [5.107893, 4.59751, 15.075037], [3.649732, 7.068918, 14.577137], [5.107893, 0.666951, 13.856788], [3.649732, 3.088457, 13.025806], [5.107893, 5.590352, 12.39871], [3.649732, 8.030089, 11.785881], [5.107893, 1.66382, 10.964511], [3.649732, 4.103557, 10.351683], [5.107893, 6.605452, 9.724587], [3.649732, 9.026958, 8.893605], [5.107893, 2.624991, 8.173255], [3.649732, 5.096399, 7.675355], [5.107893, 7.466679, 7.002071], [3.649732, 3.125535, 5.756962], [6.566053, 8.955521, 17.629233], [8.024213, 2.656861, 18.177018], [6.566053, 5.007063, 18.882518], [8.024213, 7.455437, 19.694462], [6.566053, 1.166417, 20.348328], [8.024213, 3.591299, 20.96301], [6.566053, 6.002419, 21.722182], [8.024213, 8.431066, 22.413244], [6.566053, 1.262843, 0.337149], [8.024213, 3.69149, 1.02821], [6.566053, 6.10261, 1.787383], [8.024213, 8.527492, 2.402065], [6.566053, 2.238472, 3.055931], [8.024213, 4.686846, 3.867875], [6.566053, 7.037048, 4.573375], [8.024213, 0.738388, 5.12116], [8.024213, 6.568374, 16.993431], [6.566053, 2.22723, 15.748321], [8.024213, 4.59751, 15.075037], [6.566053, 7.068918, 14.577137], [8.024213, 0.666951, 13.856788], [6.566053, 3.088457, 13.025806], [8.024213, 5.590352, 12.39871], [6.566053, 8.030089, 11.785881], [8.024213, 1.66382, 10.964511], [6.566053, 4.103557, 10.351683], [8.024213, 6.605452, 9.724587], [6.566053, 9.026958, 8.893605], [8.024213, 2.624991, 8.173255], [6.566053, 5.096399, 7.675355], [8.024213, 7.466679, 7.002071], [6.566053, 3.125535, 5.756962]]}}, {"cell": "Σ9(221) tilt boundary with one S", "site": "in place of one Au, 1.3 Å from site 2, with like sites only 2.92 Å apart, 5 neighbours at 2.48–2.72 Å and the next at 3.23", "energy_from_the_grain_eV": -0.501, "k_mesh": [4, 4, 2], "energy_eV": -1251435.0660124503, "stress_GPa": [[1.3524, -0.0, -0.0], [-0.0, 0.4156, 0.0359], [-0.0, 0.0359, -0.0653]], "total_site_moment_bohr_magnetons": 0.0, "start_made_by": "relaxation in the learned potential PET-OMat", "start_angstrom": {"symbols": ["Au", "Au", "Au", "Au", "Au", "Au", "Au", "Au", "Au", "Au", "Au", "Au", "Au", "Au", "Au", "Au", "Au", "Au", "Au", "Au", "Au", "Au", "Au", "Au", "Au", "Au", "Au", "Au", "Au", "Au", "Au", "Au", "Au", "Au", "Au", "Au", "Au", "Au", "Au", "Au", "Au", "Au", "Au", "Au", "Au", "Au", "Au", "Au", "Au", "Au", "Au", "Au", "Au", "Au", "Au", "Au", "Au", "Au", "Au", "Au", "Au", "Au", "Au", "Au", "Au", "S", "Au", "Au", "Au", "Au", "Au", "Au", "Au", "Au", "Au", "Au", "Au", "Au", "Au", "Au", "Au", "Au", "Au", "Au", "Au", "Au", "Au", "Au", "Au", "Au", "Au", "Au", "Au", "Au", "Au", "Au"], "cell": [[8.748961, 0.0, 0.0], [0.0, 8.748961, 0.0], [0.0, 0.874896, 22.723757]], "positions": [[0.737377, 8.964103, 17.712147], [2.178473, 2.598836, 18.254318], [0.737888, 5.012692, 18.923615], [2.202713, 7.434989, 19.72007], [0.71651, 1.182303, 20.366349], [2.190277, 3.572867, 20.984795], [0.726097, 5.982265, 21.72934], [2.19323, 8.407679, 22.439349], [0.730276, 1.254053, 0.355951], [2.191764, 3.67656, 1.042155], [0.735531, 6.090751, 1.791752], [2.191456, 8.514601, 2.421812], [0.735012, 2.228963, 3.069978], [2.189978, 4.679827, 3.885459], [0.733591, 7.034542, 4.580823], [2.192664, 0.733288, 5.138912], [2.197994, 6.540366, 17.004887], [0.827616, 2.120196, 15.743236], [2.203404, 4.594916, 15.05138], [0.757163, 7.105449, 14.587945], [2.201339, 0.681517, 13.847858], [0.733927, 3.097276, 13.030779], [2.190301, 5.612141, 12.406707], [0.731751, 8.039987, 11.775046], [2.196536, 1.675576, 10.95929], [0.732555, 4.116624, 10.362509], [2.1947, 6.609894, 9.734034], [0.733083, 9.024377, 8.897536], [2.192301, 2.627229, 8.185595], [0.733452, 5.091378, 7.679794], [2.189298, 7.455247, 7.011089], [0.733576, 3.117407, 5.766972], [3.650676, 8.931413, 17.651549], [5.12288, 2.598836, 18.254318], [3.650676, 4.964542, 18.875939], [5.09864, 7.434989, 19.72007], [3.650676, 1.13015, 20.388997], [5.111076, 3.572867, 20.984795], [3.650676, 5.978701, 21.74184], [5.108122, 8.407679, 22.439349], [3.650676, 1.243612, 0.364142], [5.109589, 3.67656, 1.042155], [3.650676, 6.081216, 1.812578], [5.109897, 8.514601, 2.421812], [3.650676, 2.228974, 3.073569], [5.111375, 4.679827, 3.885459], [3.650676, 7.031537, 4.58676], [5.108689, 0.733288, 5.138912], [5.103359, 6.540366, 17.004887], [3.650676, 2.244393, 15.804116], [5.097948, 4.594916, 15.05138], [3.650676, 7.084271, 14.604413], [5.100014, 0.681517, 13.847858], [3.650676, 3.08951, 13.032525], [5.111052, 5.612141, 12.406707], [3.650676, 8.047956, 11.802443], [5.104817, 1.675576, 10.95929], [3.650676, 4.121069, 10.368616], [5.106653, 6.609894, 9.734034], [3.650676, 9.026262, 8.8859], [5.109051, 2.627229, 8.185595], [3.650676, 5.09261, 7.684959], [5.112055, 7.455247, 7.011089], [3.650676, 3.120721, 5.770077], [6.563975, 8.964103, 17.712147], [8.025157, 3.448679, 17.210615], [6.563465, 5.012692, 18.923615], [8.025157, 7.472367, 19.724154], [6.584842, 1.182303, 20.366349], [8.025157, 3.573375, 20.955239], [6.575256, 5.982265, 21.72934], [8.025157, 8.428118, 22.432224], [6.571077, 1.254053, 0.355951], [8.025157, 3.688863, 1.060213], [6.565821, 6.090751, 1.791752], [8.025157, 8.517227, 2.421823], [6.56634, 2.228963, 3.069978], [8.025157, 4.687509, 3.887512], [6.567762, 7.034542, 4.580823], [8.025157, 0.731958, 5.140379], [8.025157, 6.686661, 16.995504], [6.473736, 2.120196, 15.743236], [8.025157, 4.662737, 15.066419], [6.544189, 7.105449, 14.587945], [8.025157, 0.67648, 13.841429], [6.567426, 3.097276, 13.030779], [8.025157, 5.596021, 12.457444], [6.569602, 8.039987, 11.775046], [8.025157, 1.675417, 10.965763], [6.568798, 4.116624, 10.362509], [8.025157, 6.585024, 9.753342], [6.56827, 9.024377, 8.897536], [8.025157, 2.622443, 8.183828], [6.5679, 5.091378, 7.679794], [8.025157, 7.456053, 7.020343], [6.567777, 3.117407, 5.766972]]}, "relaxed_by_dft_angstrom": {"symbols": ["Au", "Au", "Au", "Au", "Au", "Au", "Au", "Au", "Au", "Au", "Au", "Au", "Au", "Au", "Au", "Au", "Au", "Au", "Au", "Au", "Au", "Au", "Au", "Au", "Au", "Au", "Au", "Au", "Au", "Au", "Au", "Au", "Au", "Au", "Au", "Au", "Au", "Au", "Au", "Au", "Au", "Au", "Au", "Au", "Au", "Au", "Au", "Au", "Au", "Au", "Au", "Au", "Au", "Au", "Au", "Au", "Au", "Au", "Au", "Au", "Au", "Au", "Au", "Au", "Au", "S", "Au", "Au", "Au", "Au", "Au", "Au", "Au", "Au", "Au", "Au", "Au", "Au", "Au", "Au", "Au", "Au", "Au", "Au", "Au", "Au", "Au", "Au", "Au", "Au", "Au", "Au", "Au", "Au", "Au", "Au"], "cell": [[8.748961, 0.0, 0.0], [0.0, 8.748961, 0.0], [0.0, 0.874896, 22.723757]], "positions": [[0.731473, 8.969055, 17.729948], [2.192022, 2.587327, 18.276564], [0.744125, 5.000869, 18.92414], [2.200818, 7.424344, 19.720525], [0.711861, 1.170526, 20.381533], [2.190787, 3.570197, 20.982528], [0.727928, 5.977535, 21.731196], [2.192295, 8.404719, 22.44353], [0.729002, 1.262659, 0.352815], [2.191251, 3.686155, 1.041858], [0.736956, 6.093585, 1.801438], [2.1936, 8.524019, 2.411053], [0.734416, 2.235222, 3.068049], [2.190312, 4.67573, 3.889456], [0.73268, 7.031845, 4.575225], [2.190895, 0.725678, 5.129143], [2.195275, 6.544066, 17.00345], [0.849234, 2.120191, 15.766655], [2.199371, 4.604689, 15.046935], [0.763536, 7.117256, 14.574699], [2.207695, 0.683759, 13.841225], [0.729844, 3.095715, 13.049002], [2.18664, 5.609203, 12.393073], [0.730275, 8.046736, 11.773607], [2.196301, 1.67597, 10.963542], [0.732818, 4.106771, 10.364583], [2.194051, 6.607164, 9.723568], [0.732678, 9.024056, 8.901594], [2.191684, 2.622549, 8.185055], [0.734716, 5.088713, 7.677947], [2.187533, 7.454769, 7.007547], [0.731746, 3.106046, 5.769237], [3.650676, 8.928752, 17.656632], [5.109331, 2.587327, 18.276564], [3.650676, 4.966119, 18.875877], [5.100535, 7.424344, 19.720525], [3.650676, 1.115432, 20.403584], [5.110566, 3.570197, 20.982528], [3.650676, 5.980832, 21.750387], [5.109057, 8.404719, 22.44353], [3.650676, 1.258655, 0.356995], [5.110101, 3.686155, 1.041858], [3.650676, 6.08985, 1.822168], [5.107752, 8.524019, 2.411053], [3.650676, 2.233978, 3.070656], [5.111041, 4.67573, 3.889456], [3.650676, 7.028362, 4.585917], [5.110458, 0.725678, 5.129143], [5.106078, 6.544066, 17.00345], [3.650676, 2.248097, 15.804949], [5.101982, 4.604689, 15.046935], [3.650676, 7.077994, 14.591467], [5.093657, 0.683759, 13.841225], [3.650676, 3.097432, 13.033031], [5.114713, 5.609203, 12.393073], [3.650676, 8.043, 11.788575], [5.105052, 1.67597, 10.963542], [3.650676, 4.11664, 10.36461], [5.107302, 6.607164, 9.723568], [3.650676, 9.021792, 8.888303], [5.109668, 2.622549, 8.185055], [3.650676, 5.086588, 7.676272], [5.11382, 7.454769, 7.007547], [3.650676, 3.103345, 5.770527], [6.56988, 8.969055, 17.729948], [8.025157, 3.484653, 17.202867], [6.557227, 5.000869, 18.92414], [8.025157, 7.450503, 19.724376], [6.589491, 1.170526, 20.381533], [8.025157, 3.56876, 20.943908], [6.573425, 5.977535, 21.731196], [8.025157, 8.413282, 22.436941], [6.572351, 1.262659, 0.352815], [8.025157, 3.691549, 1.053234], [6.564396, 6.093585, 1.801438], [8.025157, 8.524936, 2.409406], [6.566937, 2.235222, 3.068049], [8.025157, 4.684521, 3.890823], [6.568673, 7.031845, 4.575225], [8.025157, 0.725085, 5.131308], [8.025157, 6.708522, 16.989152], [6.452118, 2.120191, 15.766655], [8.025157, 4.69657, 15.03922], [6.537816, 7.117256, 14.574699], [8.025157, 0.691368, 13.86841], [6.571508, 3.095715, 13.049002], [8.025157, 5.607652, 12.433535], [6.571078, 8.046736, 11.773607], [8.025157, 1.676319, 10.974218], [6.568534, 4.106771, 10.364583], [8.025157, 6.586075, 9.742036], [6.568675, 9.024056, 8.901594], [8.025157, 2.624794, 8.190185], [6.566637, 5.088713, 7.677947], [8.025157, 7.455966, 7.016609], [6.569606, 3.106046, 5.769237]]}}, {"cell": "Σ9(221) tilt boundary with one S", "site": "in place of one Au, 0.6 Å from site 3, with like sites only 2.92 Å apart, 10 neighbours at 2.49–3.36 Å and the next at 3.80", "energy_from_the_grain_eV": -0.439, "k_mesh": [4, 4, 2], "energy_eV": -1251435.005585605, "stress_GPa": [[1.3888, -0.0, -0.0], [-0.0, 0.5843, 0.0223], [-0.0, 0.0223, 0.0232]], "total_site_moment_bohr_magnetons": 0.0, "start_made_by": "relaxation in the learned potential PET-OMat", "start_angstrom": {"symbols": ["Au", "Au", "Au", "Au", "Au", "Au", "Au", "Au", "Au", "Au", "Au", "Au", "Au", "Au", "Au", "Au", "Au", "Au", "Au", "Au", "Au", "Au", "Au", "Au", "Au", "Au", "Au", "Au", "Au", "Au", "Au", "Au", "Au", "Au", "Au", "Au", "Au", "Au", "Au", "Au", "Au", "Au", "Au", "Au", "Au", "Au", "Au", "Au", "Au", "Au", "Au", "Au", "Au", "Au", "Au", "Au", "Au", "Au", "Au", "Au", "Au", "Au", "Au", "Au", "Au", "Au", "Au", "Au", "Au", "Au", "Au", "Au", "Au", "Au", "Au", "Au", "Au", "Au", "Au", "S", "Au", "Au", "Au", "Au", "Au", "Au", "Au", "Au", "Au", "Au", "Au", "Au", "Au", "Au", "Au", "Au"], "cell": [[8.748961, 0.0, 0.0], [0.0, 8.748961, 0.0], [0.0, 0.874896, 22.723757]], "positions": [[0.733883, 8.981632, 17.634536], [2.192499, 2.682802, 18.179039], [0.733371, 5.033431, 18.881119], [2.188212, 7.484807, 19.697028], [0.732831, 1.189006, 20.353048], [2.190135, 3.61545, 20.958886], [0.730866, 6.026133, 21.72248], [2.191201, 8.452296, 22.420756], [0.741863, 1.284589, 0.337684], [2.203461, 3.715019, 1.003278], [0.72791, 6.113623, 1.783357], [2.194027, 8.53931, 2.411381], [0.744024, 2.242218, 3.059476], [2.194598, 4.665948, 3.860512], [0.798543, 6.941012, 4.58109], [2.195973, 0.747341, 5.122932], [2.193741, 6.596035, 16.999012], [0.734816, 2.250051, 15.753381], [2.191691, 4.621752, 15.084027], [0.734364, 7.092225, 14.585445], [2.193987, 0.686079, 13.861568], [0.734138, 3.10607, 13.037177], [2.192968, 5.603339, 12.405746], [0.734749, 8.04252, 11.794975], [2.197178, 1.677649, 10.978586], [0.736931, 4.102559, 10.362489], [2.191579, 6.600444, 9.73309], [0.738668, 9.032047, 8.92263], [2.186303, 2.611299, 8.166089], [0.746934, 5.078274, 7.681362], [2.204887, 7.470327, 7.02556], [0.725002, 3.107146, 5.752158], [3.650677, 8.981903, 17.633838], [5.108854, 2.682802, 18.179039], [3.650677, 5.032532, 18.884907], [5.113141, 7.484807, 19.697028], [3.650677, 1.191114, 20.348523], [5.111219, 3.61545, 20.958886], [3.650677, 6.039436, 21.705175], [5.110152, 8.452296, 22.420756], [3.650677, 1.274075, 0.331398], [5.097893, 3.715019, 1.003278], [3.650677, 6.116461, 1.791623], [5.107326, 8.53931, 2.411381], [3.650677, 2.259412, 3.046463], [5.106755, 4.665948, 3.860512], [3.650677, 7.026833, 4.589361], [5.105381, 0.747341, 5.122932], [5.107612, 6.596035, 16.999012], [3.650677, 2.24988, 15.751735], [5.109662, 4.621752, 15.084027], [3.650677, 7.089394, 14.581169], [5.107366, 0.686079, 13.861568], [3.650677, 3.11206, 13.035279], [5.108385, 5.603339, 12.405746], [3.650677, 8.038874, 11.788951], [5.104175, 1.677649, 10.978586], [3.650677, 4.10744, 10.349855], [5.109774, 6.600444, 9.73309], [3.650677, 9.032703, 8.908633], [5.11505, 2.611299, 8.166089], [3.650677, 5.083224, 7.675625], [5.096467, 7.470327, 7.02556], [3.650677, 3.110017, 5.764485], [6.56747, 8.981632, 17.634536], [8.025157, 2.682324, 18.179748], [6.567983, 5.033431, 18.881119], [8.025157, 7.484621, 19.709922], [6.568522, 1.189006, 20.353048], [8.025157, 3.614358, 20.961159], [6.570488, 6.026133, 21.72248], [8.025157, 8.461897, 22.441231], [6.559491, 1.284589, 0.337684], [8.025157, 3.695073, 1.02179], [6.573443, 6.113623, 1.783357], [8.025157, 8.577324, 2.419171], [6.557329, 2.242218, 3.059476], [8.025157, 4.630138, 3.848071], [6.50281, 6.941012, 4.58109], [8.025157, 0.16994, 5.107615], [8.025157, 6.597814, 17.001584], [6.566537, 2.250051, 15.753381], [8.025157, 4.623286, 15.082656], [6.566989, 7.092225, 14.585445], [8.025157, 0.687335, 13.864274], [6.567215, 3.10607, 13.037177], [8.025157, 5.605622, 12.403727], [6.566605, 8.04252, 11.794975], [8.025157, 1.676359, 10.976659], [6.564422, 4.102559, 10.362489], [8.025157, 6.593361, 9.737439], [6.562685, 9.032047, 8.92263], [8.025157, 2.624065, 8.169182], [6.55442, 5.078274, 7.681362], [8.025157, 7.427952, 7.076593], [6.576351, 3.107146, 5.752158]]}, "relaxed_by_dft_angstrom": {"symbols": ["Au", "Au", "Au", "Au", "Au", "Au", "Au", "Au", "Au", "Au", "Au", "Au", "Au", "Au", "Au", "Au", "Au", "Au", "Au", "Au", "Au", "Au", "Au", "Au", "Au", "Au", "Au", "Au", "Au", "Au", "Au", "Au", "Au", "Au", "Au", "Au", "Au", "Au", "Au", "Au", "Au", "Au", "Au", "Au", "Au", "Au", "Au", "Au", "Au", "Au", "Au", "Au", "Au", "Au", "Au", "Au", "Au", "Au", "Au", "Au", "Au", "Au", "Au", "Au", "Au", "Au", "Au", "Au", "Au", "Au", "Au", "Au", "Au", "Au", "Au", "Au", "Au", "Au", "Au", "S", "Au", "Au", "Au", "Au", "Au", "Au", "Au", "Au", "Au", "Au", "Au", "Au", "Au", "Au", "Au", "Au"], "cell": [[8.748961, 0.0, 0.0], [0.0, 8.748961, 0.0], [0.0, 0.874896, 22.723757]], "positions": [[0.731946, 8.981671, 17.635931], [2.192831, 2.68445, 18.183485], [0.734989, 5.034022, 18.885002], [2.188202, 7.480022, 19.700678], [0.734034, 1.186472, 20.356696], [2.190862, 3.611333, 20.959143], [0.731199, 6.022354, 21.727706], [2.189301, 8.445502, 22.421111], [0.743037, 1.293699, 0.335824], [2.201997, 3.713525, 1.006147], [0.721515, 6.127055, 1.788917], [2.195992, 8.540817, 2.402926], [0.74322, 2.251113, 3.061975], [2.200058, 4.647865, 3.846863], [0.824528, 6.925979, 4.576477], [2.198099, 0.745868, 5.115695], [2.194456, 6.598927, 17.003166], [0.734954, 2.253794, 15.759198], [2.192091, 4.625144, 15.083818], [0.733037, 7.091577, 14.587334], [2.191513, 0.686975, 13.865798], [0.735739, 3.105401, 13.038707], [2.193725, 5.603962, 12.404789], [0.734031, 8.042341, 11.797651], [2.194757, 1.672925, 10.980841], [0.735366, 4.102579, 10.367086], [2.190037, 6.606361, 9.731871], [0.738078, 9.036518, 8.910531], [2.188088, 2.619807, 8.176789], [0.744198, 5.078984, 7.688553], [2.207213, 7.474804, 7.020097], [0.728988, 3.113291, 5.751709], [3.650677, 8.982724, 17.637027], [5.108523, 2.68445, 18.183485], [3.650677, 5.032178, 18.890969], [5.113151, 7.480022, 19.700678], [3.650677, 1.183903, 20.349807], [5.110491, 3.611333, 20.959143], [3.650677, 6.031154, 21.712857], [5.112053, 8.445502, 22.421111], [3.650677, 1.270559, 0.326864], [5.099356, 3.713525, 1.006147], [3.650677, 6.113619, 1.786751], [5.105361, 8.540817, 2.402926], [3.650677, 2.24639, 3.043077], [5.101295, 4.647865, 3.846863], [3.650677, 7.012424, 4.583546], [5.103255, 0.745868, 5.115695], [5.106898, 6.598927, 17.003166], [3.650677, 2.250671, 15.756202], [5.109263, 4.625144, 15.083818], [3.650677, 7.093494, 14.58742], [5.109841, 0.686975, 13.865798], [3.650677, 3.111443, 13.037706], [5.107629, 5.603962, 12.404789], [3.650677, 8.03609, 11.796166], [5.106596, 1.672925, 10.980841], [3.650677, 4.107137, 10.355177], [5.111317, 6.606361, 9.731871], [3.650677, 9.032287, 8.914764], [5.113265, 2.619807, 8.176789], [3.650677, 5.085923, 7.681005], [5.09414, 7.474804, 7.020097], [3.650677, 3.100356, 5.771904], [6.569408, 8.981671, 17.635931], [8.025157, 2.683391, 18.185256], [6.566364, 5.034022, 18.885002], [8.025157, 7.48222, 19.711271], [6.567319, 1.186472, 20.356696], [8.025157, 3.614865, 20.960517], [6.570155, 6.022354, 21.727706], [8.025157, 8.464091, 22.438771], [6.558316, 1.293699, 0.335824], [8.025157, 3.700307, 1.026226], [6.579839, 6.127055, 1.788917], [8.025157, 8.599025, 2.395884], [6.558133, 2.251113, 3.061975], [8.025157, 4.643176, 3.855235], [6.476825, 6.925979, 4.576477], [8.025157, 0.158039, 5.063514], [8.025157, 6.594832, 17.005458], [6.5664, 2.253794, 15.759198], [8.025157, 4.625262, 15.077015], [6.568316, 7.091577, 14.587334], [8.025157, 0.689676, 13.866568], [6.565614, 3.105401, 13.038707], [8.025157, 5.606589, 12.399014], [6.567323, 8.042341, 11.797651], [8.025157, 1.673972, 10.974911], [6.565987, 4.102579, 10.367086], [8.025157, 6.607122, 9.732395], [6.563275, 9.036518, 8.910531], [8.025157, 2.618244, 8.156985], [6.557155, 5.078984, 7.688553], [8.025157, 7.420257, 7.062345], [6.572366, 3.113291, 5.751709]]}}, {"cell": "Σ9(221) tilt boundary with one S", "site": "in place of one Au, 0.6 Å from site 3, with like sites only 2.92 Å apart, 5 neighbours at 2.50–2.78 Å and the next at 3.12", "energy_from_the_grain_eV": -0.429, "k_mesh": [4, 4, 2], "energy_eV": -1251434.9960683915, "stress_GPa": [[1.4578, -0.0053, 0.0008], [-0.0053, 0.6005, -0.0212], [0.0008, -0.0212, 0.0443]], "total_site_moment_bohr_magnetons": 0.0, "start_made_by": "relaxation in the learned potential PET-OMat", "start_angstrom": {"symbols": ["Au", "Au", "Au", "Au", "Au", "Au", "Au", "Au", "Au", "Au", "Au", "Au", "Au", "Au", "Au", "Au", "Au", "Au", "Au", "Au", "Au", "Au", "Au", "Au", "Au", "Au", "Au", "Au", "Au", "Au", "Au", "Au", "Au", "Au", "Au", "Au", "Au", "Au", "Au", "Au", "Au", "Au", "Au", "Au", "Au", "Au", "Au", "Au", "Au", "Au", "Au", "Au", "Au", "Au", "Au", "Au", "Au", "Au", "Au", "Au", "Au", "Au", "Au", "Au", "Au", "Au", "Au", "Au", "Au", "Au", "Au", "Au", "Au", "Au", "Au", "Au", "Au", "Au", "Au", "Au", "Au", "Au", "S", "Au", "Au", "Au", "Au", "Au", "Au", "Au", "Au", "Au", "Au", "Au", "Au", "Au"], "cell": [[8.748961, 0.0, 0.0], [0.0, 8.748961, 0.0], [0.0, 0.874896, 22.723757]], "positions": [[0.739104, 8.970058, 17.64579], [2.172918, 2.68087, 18.163596], [0.730761, 5.01764, 18.902186], [2.185264, 7.465418, 19.70966], [0.729824, 1.176715, 20.359114], [2.190986, 3.589766, 20.96959], [0.729206, 5.99813, 21.733647], [2.189467, 8.42587, 22.420825], [0.731657, 1.255483, 0.345825], [2.192481, 3.679887, 1.033282], [0.733772, 6.088542, 1.794858], [2.192166, 8.510049, 2.409544], [0.735413, 2.219115, 3.061714], [2.192854, 4.668635, 3.872048], [0.732167, 7.015795, 4.582642], [2.192546, 0.718257, 5.126398], [2.212421, 6.590361, 17.017387], [0.706828, 2.204146, 15.737147], [2.129931, 4.584835, 15.09606], [0.79584, 7.24184, 14.593003], [2.203649, 0.708952, 13.831596], [0.741763, 3.076945, 13.004948], [2.206753, 5.595934, 12.407888], [0.731394, 8.02809, 11.775048], [2.208545, 1.656478, 10.930587], [0.744635, 4.102392, 10.351056], [2.197339, 6.593572, 9.726545], [0.732778, 9.007077, 8.897504], [2.192072, 2.606945, 8.167141], [0.735968, 5.077714, 7.674775], [2.189739, 7.44262, 7.003648], [0.732552, 3.105651, 5.757787], [3.647807, 8.978887, 17.636894], [5.106514, 2.669285, 18.175428], [3.644539, 5.008796, 18.889109], [5.103898, 7.465595, 19.69956], [3.644419, 1.172433, 20.348748], [5.099577, 3.588656, 20.973837], [3.647474, 6.001737, 21.726853], [5.106266, 8.42563, 22.418354], [3.647953, 1.249853, 0.344182], [5.106451, 3.680224, 1.033808], [3.650772, 6.088637, 1.792774], [5.109986, 8.510204, 2.409067], [3.652098, 2.219715, 3.06005], [5.109678, 4.668314, 3.871829], [3.65208, 7.016767, 4.579588], [5.109628, 0.717664, 5.12705], [5.100231, 6.575031, 17.006165], [3.638493, 2.243529, 15.756966], [5.026348, 4.607718, 15.079648], [3.650373, 7.095711, 14.587369], [5.108567, 0.704247, 13.839314], [3.644204, 3.090302, 13.016544], [5.118833, 5.592897, 12.420547], [3.655682, 8.028433, 11.784036], [5.104137, 1.652795, 10.949557], [3.660295, 4.107495, 10.347871], [5.112512, 6.59064, 9.732537], [3.654069, 9.004999, 8.871525], [5.112867, 2.609602, 8.176352], [3.652598, 5.078261, 7.672146], [5.116202, 7.443655, 7.006467], [3.6523, 3.105464, 5.758493], [6.556981, 8.979859, 17.622688], [8.01803, 2.665741, 18.167683], [6.555311, 5.007785, 18.900837], [8.015137, 7.465703, 19.700022], [6.559666, 1.172175, 20.354847], [8.018469, 3.58953, 20.967731], [6.56241, 5.998934, 21.730378], [8.021617, 8.423684, 22.413546], [6.565292, 1.253335, 0.345356], [8.022851, 3.678412, 1.034783], [6.567482, 6.089007, 1.79358], [8.025711, 8.510786, 2.407673], [6.568317, 2.219051, 3.062965], [8.024785, 4.667056, 3.871121], [6.569997, 7.016124, 4.581827], [8.025412, 0.714235, 5.133771], [8.008728, 6.606202, 17.038892], [6.555583, 2.278486, 15.741408], [8.283508, 5.10633, 15.085816], [6.514621, 7.13178, 14.588533], [7.995511, 0.737859, 13.823472], [6.554896, 3.127329, 13.052014], [8.035439, 5.554546, 12.453716], [6.576148, 8.020091, 11.788321], [8.019067, 1.66768, 10.960058], [6.566837, 4.094774, 10.364599], [8.027266, 6.569835, 9.760412], [6.571225, 9.006662, 8.900781], [8.027541, 2.608168, 8.178531], [6.569905, 5.075569, 7.682304], [8.025591, 7.442419, 7.02339], [6.567691, 3.105563, 5.76106]]}, "relaxed_by_dft_angstrom": {"symbols": ["Au", "Au", "Au", "Au", "Au", "Au", "Au", "Au", "Au", "Au", "Au", "Au", "Au", "Au", "Au", "Au", "Au", "Au", "Au", "Au", "Au", "Au", "Au", "Au", "Au", "Au", "Au", "Au", "Au", "Au", "Au", "Au", "Au", "Au", "Au", "Au", "Au", "Au", "Au", "Au", "Au", "Au", "Au", "Au", "Au", "Au", "Au", "Au", "Au", "Au", "Au", "Au", "Au", "Au", "Au", "Au", "Au", "Au", "Au", "Au", "Au", "Au", "Au", "Au", "Au", "Au", "Au", "Au", "Au", "Au", "Au", "Au", "Au", "Au", "Au", "Au", "Au", "Au", "Au", "Au", "Au", "Au", "S", "Au", "Au", "Au", "Au", "Au", "Au", "Au", "Au", "Au", "Au", "Au", "Au", "Au"], "cell": [[8.748961, 0.0, 0.0], [0.0, 8.748961, 0.0], [0.0, 0.874896, 22.723757]], "positions": [[0.737002, 8.960211, 17.654002], [2.17706, 2.668214, 18.178245], [0.732148, 5.013583, 18.887967], [2.184591, 7.456425, 19.708328], [0.727369, 1.169994, 20.363211], [2.188517, 3.591301, 20.969458], [0.728193, 5.995615, 21.734302], [2.190023, 8.422337, 22.420451], [0.73127, 1.260972, 0.342349], [2.191742, 3.686215, 1.034667], [0.733563, 6.095014, 1.797626], [2.191508, 8.515514, 2.401707], [0.734335, 2.223495, 3.060028], [2.192343, 4.667822, 3.87864], [0.731896, 7.016146, 4.581135], [2.192775, 0.713242, 5.122066], [2.220425, 6.5823, 17.013394], [0.712227, 2.18439, 15.741527], [2.125061, 4.577926, 15.08399], [0.807662, 7.276459, 14.608361], [2.211513, 0.730623, 13.816927], [0.738486, 3.065571, 13.006378], [2.211357, 5.602044, 12.399975], [0.724368, 8.01578, 11.790794], [2.207604, 1.65615, 10.932415], [0.744817, 4.09562, 10.356051], [2.194634, 6.597495, 9.724899], [0.73302, 9.0054, 8.903042], [2.193057, 2.608039, 8.169056], [0.736131, 5.074163, 7.678385], [2.18957, 7.446694, 7.004435], [0.732745, 3.099709, 5.758802], [3.653269, 8.973596, 17.641252], [5.106571, 2.656583, 18.195367], [3.648238, 5.00677, 18.892987], [5.104954, 7.458735, 19.700299], [3.642758, 1.164634, 20.357271], [5.100183, 3.589792, 20.976924], [3.646652, 6.001866, 21.732046], [5.10353, 8.422153, 22.420943], [3.647765, 1.25696, 0.34204], [5.104928, 3.685954, 1.037475], [3.65001, 6.090977, 1.804241], [5.108158, 8.516118, 2.404935], [3.64996, 2.22108, 3.060307], [5.112045, 4.668594, 3.879718], [3.653028, 7.014673, 4.580712], [5.112397, 0.714194, 5.12798], [5.103627, 6.569112, 17.000337], [3.639076, 2.252332, 15.769063], [5.015537, 4.615676, 15.064302], [3.643498, 7.110618, 14.584793], [5.103003, 0.725856, 13.83203], [3.643638, 3.10522, 13.011835], [5.116933, 5.596503, 12.407731], [3.65622, 8.034979, 11.778387], [5.105516, 1.656822, 10.950106], [3.66048, 4.111151, 10.340873], [5.112107, 6.594484, 9.729325], [3.654621, 9.008668, 8.875555], [5.11316, 2.608304, 8.174265], [3.652163, 5.079704, 7.665414], [5.116307, 7.444168, 7.007103], [3.653639, 3.093135, 5.759104], [6.562321, 8.981131, 17.631673], [8.021712, 2.670875, 18.159], [6.557173, 5.0011, 18.897936], [8.015323, 7.450735, 19.696801], [6.561407, 1.166032, 20.365233], [8.020737, 3.58751, 20.965137], [6.562447, 5.996912, 21.733661], [8.021693, 8.418978, 22.412679], [6.563448, 1.259653, 0.344945], [8.022201, 3.684974, 1.03533], [6.565892, 6.095349, 1.796299], [8.02522, 8.519808, 2.398977], [6.566478, 2.223451, 3.062842], [8.025585, 4.669449, 3.871045], [6.571457, 7.01929, 4.57894], [8.027221, 0.70932, 5.131075], [7.995801, 6.610432, 17.024352], [6.549302, 2.284242, 15.750532], [8.314135, 5.104601, 15.057734], [6.483289, 7.145542, 14.5791], [7.982692, 0.731764, 13.834052], [6.556561, 3.126043, 13.05721], [8.035762, 5.546417, 12.440981], [6.57886, 8.016285, 11.79143], [8.023005, 1.6632, 10.962846], [6.568954, 4.085316, 10.367564], [8.027972, 6.566375, 9.760526], [6.571868, 9.004465, 8.906678], [8.02841, 2.602212, 8.175277], [6.570169, 5.072872, 7.686511], [8.026114, 7.44183, 7.022521], [6.572476, 3.101628, 5.761403]]}}, {"cell": "Σ9(221) tilt boundary with one S", "site": "interstitial, with like sites only 2.91 Å apart, 8 neighbours at 2.46–3.09 Å and the next at 3.61", "energy_from_the_grain_eV": -0.366, "k_mesh": [4, 4, 2], "energy_eV": -1264598.364479768, "stress_GPa": [[0.2984, -0.0, -0.0], [-0.0, -0.6981, 0.1255], [-0.0, 0.1255, -1.2167]], "total_site_moment_bohr_magnetons": 0.0, "start_made_by": "relaxation in the learned potential PET-OMat", "start_angstrom": {"symbols": ["Au", "Au", "Au", "Au", "Au", "Au", "Au", "Au", "Au", "Au", "Au", "Au", "Au", "Au", "Au", "Au", "Au", "Au", "Au", "Au", "Au", "Au", "Au", "Au", "Au", "Au", "Au", "Au", "Au", "Au", "Au", "Au", "Au", "Au", "Au", "Au", "Au", "Au", "Au", "Au", "Au", "Au", "Au", "Au", "Au", "Au", "Au", "Au", "Au", "Au", "Au", "Au", "Au", "Au", "Au", "Au", "Au", "Au", "Au", "Au", "Au", "Au", "Au", "Au", "Au", "Au", "Au", "Au", "Au", "Au", "Au", "Au", "Au", "Au", "Au", "Au", "Au", "Au", "Au", "Au", "Au", "Au", "Au", "Au", "Au", "Au", "Au", "Au", "Au", "Au", "Au", "Au", "Au", "Au", "Au", "Au", "S"], "cell": [[8.748961, 0.0, 0.0], [0.0, 8.748961, 0.0], [0.0, 0.874896, 22.723757]], "positions": [[0.733886, 8.888548, 17.638907], [2.164217, 2.62749, 18.211814], [0.733886, 4.973325, 18.942125], [2.189442, 7.417901, 19.740525], [0.733886, 1.130519, 20.366793], [2.182179, 3.555818, 21.02418], [0.733886, 5.984627, 21.759005], [2.188027, 8.416794, 22.442884], [0.733886, 1.24286, 0.365297], [2.188389, 3.682895, 1.062504], [0.733886, 6.098437, 1.80557], [2.189065, 8.524018, 2.426836], [0.733886, 2.240877, 3.073397], [2.190629, 4.698762, 3.883978], [0.733886, 7.05128, 4.576497], [2.19237, 0.759481, 5.128383], [2.208175, 6.510519, 17.04373], [0.733886, 2.146309, 15.755234], [2.138237, 4.568182, 15.114464], [0.733886, 7.163507, 14.678055], [2.20457, 0.706858, 13.79358], [0.733886, 3.09648, 13.023486], [2.165737, 5.625145, 12.380894], [0.733886, 8.048231, 11.772078], [2.189267, 1.705515, 10.941176], [0.733886, 4.156003, 10.354195], [2.183899, 6.634711, 9.695559], [0.733886, 9.064287, 8.883192], [2.187143, 2.667414, 8.175893], [0.733886, 5.123335, 7.650932], [2.184801, 7.495437, 6.994832], [0.733886, 3.138918, 5.761712], [3.600754, 8.955271, 17.756795], [5.108367, 2.644272, 18.221867], [3.61794, 4.94004, 18.999246], [5.108367, 7.435744, 19.757714], [3.650184, 1.154397, 20.404852], [5.108367, 3.56052, 21.042497], [3.651283, 5.984675, 21.774451], [5.108367, 8.418052, 22.458517], [3.649002, 1.242759, 0.380815], [5.108367, 3.68648, 1.075078], [3.646708, 6.099882, 1.80907], [5.108367, 8.52102, 2.435945], [3.648332, 2.242056, 3.071582], [5.108367, 4.702914, 3.886644], [3.647439, 7.050674, 4.57961], [5.108367, 0.761736, 5.126466], [5.108367, 6.307106, 17.158053], [3.621292, 2.302007, 15.789556], [5.108367, 4.585741, 15.016623], [3.519325, 6.935575, 14.437815], [5.108367, 0.953974, 13.56444], [3.584253, 3.221957, 12.981783], [5.108367, 5.634331, 12.334383], [3.643758, 8.072995, 11.714528], [5.108367, 1.743002, 10.893549], [3.644479, 4.1595, 10.292316], [5.108367, 6.64363, 9.679801], [3.642964, 9.064434, 8.853294], [5.108367, 2.655247, 8.15804], [3.649547, 5.133929, 7.627673], [5.108367, 7.496596, 6.987552], [3.648758, 3.138359, 5.756965], [6.615979, 8.955271, 17.756795], [8.052516, 2.62749, 18.211814], [6.598794, 4.94004, 18.999246], [8.027291, 7.417901, 19.740525], [6.566549, 1.154397, 20.404852], [8.034554, 3.555818, 21.02418], [6.56545, 5.984675, 21.774451], [8.028707, 8.416794, 22.442884], [6.567731, 1.242759, 0.380815], [8.028344, 3.682895, 1.062504], [6.570025, 6.099882, 1.80907], [8.027668, 8.524018, 2.426836], [6.568401, 2.242056, 3.071582], [8.026104, 4.698762, 3.883978], [6.569294, 7.050674, 4.57961], [8.024363, 0.759481, 5.128383], [8.008558, 6.510519, 17.04373], [6.595441, 2.302007, 15.789556], [8.078496, 4.568182, 15.114464], [6.697408, 6.935575, 14.437815], [8.012163, 0.706858, 13.79358], [6.63248, 3.221957, 12.981783], [8.050996, 5.625145, 12.380894], [6.572975, 8.072995, 11.714528], [8.027466, 1.705515, 10.941176], [6.572254, 4.1595, 10.292316], [8.032834, 6.634711, 9.695559], [6.573769, 9.064434, 8.853294], [8.02959, 2.667414, 8.175893], [6.567186, 5.133929, 7.627673], [8.031932, 7.495437, 6.994832], [6.567975, 3.138359, 5.756965], [5.108367, 8.389482, 15.657773]]}, "relaxed_by_dft_angstrom": {"symbols": ["Au", "Au", "Au", "Au", "Au", "Au", "Au", "Au", "Au", "Au", "Au", "Au", "Au", "Au", "Au", "Au", "Au", "Au", "Au", "Au", "Au", "Au", "Au", "Au", "Au", "Au", "Au", "Au", "Au", "Au", "Au", "Au", "Au", "Au", "Au", "Au", "Au", "Au", "Au", "Au", "Au", "Au", "Au", "Au", "Au", "Au", "Au", "Au", "Au", "Au", "Au", "Au", "Au", "Au", "Au", "Au", "Au", "Au", "Au", "Au", "Au", "Au", "Au", "Au", "Au", "Au", "Au", "Au", "Au", "Au", "Au", "Au", "Au", "Au", "Au", "Au", "Au", "Au", "Au", "Au", "Au", "Au", "Au", "Au", "Au", "Au", "Au", "Au", "Au", "Au", "Au", "Au", "Au", "Au", "Au", "Au", "S"], "cell": [[8.748961, 0.0, 0.0], [0.0, 8.748961, 0.0], [0.0, 0.874896, 22.723757]], "positions": [[0.733886, 8.891208, 17.624899], [2.161754, 2.632177, 18.227571], [0.733886, 4.979555, 18.941759], [2.188585, 7.422161, 19.734694], [0.733886, 1.130606, 20.37507], [2.180756, 3.557954, 21.032868], [0.733886, 5.993376, 21.761184], [2.191241, 8.417609, 22.443253], [0.733886, 1.244021, 0.373476], [2.187161, 3.684226, 1.05966], [0.733886, 6.0997, 1.809324], [2.188088, 8.51987, 2.429112], [0.733886, 2.233927, 3.075859], [2.191396, 4.689753, 3.879415], [0.733886, 7.037135, 4.585397], [2.193313, 0.752337, 5.131665], [2.214527, 6.505745, 17.040217], [0.733886, 2.169335, 15.760941], [2.129979, 4.576076, 15.08878], [0.733886, 7.187017, 14.68564], [2.20565, 0.719541, 13.808785], [0.733886, 3.089156, 13.009858], [2.16136, 5.623197, 12.358286], [0.733886, 8.064221, 11.778974], [2.194923, 1.701647, 10.931342], [0.733886, 4.143574, 10.340114], [2.186228, 6.640892, 9.697876], [0.733886, 9.060017, 8.884093], [2.185905, 2.660729, 8.166282], [0.733886, 5.119461, 7.648515], [2.185828, 7.49188, 6.997122], [0.733886, 3.131277, 5.75814], [3.583466, 8.96729, 17.752806], [5.108367, 2.642915, 18.233227], [3.613205, 4.938989, 19.011298], [5.108367, 7.441122, 19.731282], [3.650146, 1.154564, 20.407728], [5.108367, 3.559553, 21.047698], [3.653883, 5.990357, 21.771575], [5.108367, 8.413747, 22.448379], [3.648398, 1.243931, 0.386511], [5.108367, 3.685761, 1.073311], [3.647479, 6.097689, 1.811716], [5.108367, 8.518245, 2.426067], [3.648648, 2.239892, 3.073384], [5.108367, 4.698864, 3.886888], [3.645441, 7.044806, 4.578987], [5.108367, 0.752848, 5.12018], [5.108367, 6.283319, 17.160754], [3.616545, 2.328074, 15.805972], [5.108367, 4.594653, 15.001428], [3.492805, 6.92622, 14.434419], [5.108367, 0.964585, 13.582486], [3.588741, 3.213142, 12.979728], [5.108367, 5.64247, 12.330067], [3.646498, 8.07846, 11.737929], [5.108367, 1.736198, 10.892522], [3.64687, 4.156033, 10.291949], [5.108367, 6.652003, 9.682067], [3.648867, 9.062819, 8.850549], [5.108367, 2.659386, 8.15908], [3.647821, 5.128802, 7.632213], [5.108367, 7.488595, 6.983361], [3.650787, 3.132218, 5.757449], [6.633267, 8.96729, 17.752806], [8.054979, 2.632177, 18.227571], [6.603529, 4.938989, 19.011298], [8.028148, 7.422161, 19.734694], [6.566587, 1.154564, 20.407728], [8.035977, 3.557954, 21.032868], [6.562851, 5.990357, 21.771575], [8.025492, 8.417609, 22.443253], [6.568335, 1.243931, 0.386511], [8.029573, 3.684226, 1.05966], [6.569254, 6.097689, 1.811716], [8.028645, 8.51987, 2.429112], [6.568085, 2.239892, 3.073384], [8.025337, 4.689753, 3.879415], [6.571292, 7.044806, 4.578987], [8.02342, 0.752337, 5.131665], [8.002207, 6.505745, 17.040217], [6.600188, 2.328074, 15.805972], [8.086754, 4.576076, 15.08878], [6.723928, 6.92622, 14.434419], [8.011083, 0.719541, 13.808785], [6.627992, 3.213142, 12.979728], [8.055374, 5.623197, 12.358286], [6.570236, 8.07846, 11.737929], [8.02181, 1.701647, 10.931342], [6.569864, 4.156033, 10.291949], [8.030505, 6.640892, 9.697876], [6.567866, 9.062819, 8.850549], [8.030828, 2.660729, 8.166282], [6.568912, 5.128802, 7.632213], [8.030905, 7.49188, 6.997122], [6.565947, 3.132218, 5.757449], [5.108367, 8.372283, 15.650259]]}}, {"cell": "clean Σ11(113) tilt boundary", "k_mesh": [4, 4, 2], "energy_eV": -1263695.1050534805, "stress_GPa": [[1.6013, 0.0228, -0.0602], [0.0228, 1.009, -0.0839], [-0.0602, -0.0839, 0.1366]], "total_site_moment_bohr_magnetons": 0.0, "start_made_by": "relaxation in the learned potential PET-OMat", "start_angstrom": {"symbols": ["Au", "Au", "Au", "Au", "Au", "Au", "Au", "Au", "Au", "Au", "Au", "Au", "Au", "Au", "Au", "Au", "Au", "Au", "Au", "Au", "Au", "Au", "Au", "Au", "Au", "Au", "Au", "Au", "Au", "Au", "Au", "Au", "Au", "Au", "Au", "Au", "Au", "Au", "Au", "Au", "Au", "Au", "Au", "Au", "Au", "Au", "Au", "Au", "Au", "Au", "Au", "Au", "Au", "Au", "Au", "Au", "Au", "Au", "Au", "Au", "Au", "Au", "Au", "Au", "Au", "Au", "Au", "Au", "Au", "Au", "Au", "Au", "Au", "Au", "Au", "Au", "Au", "Au", "Au", "Au", "Au", "Au", "Au", "Au", "Au", "Au", "Au", "Au", "Au", "Au", "Au", "Au", "Au", "Au", "Au", "Au"], "cell": [[8.748961, 0.0, -0.0], [0.0, 9.672341, 0.0], [-1.45816, 0.322411, 20.203903]], "positions": [[1.474496, 0.889188, 15.903014], [1.472455, 3.501271, 17.052538], [0.012107, 1.27836, 18.371809], [0.009896, 3.880504, 19.562474], [2.925532, 1.340649, 0.649553], [2.923322, 3.942793, 1.840217], [1.462973, 1.719882, 3.159488], [1.460933, 4.331966, 4.309012], [0.013176, 3.117841, 14.535569], [1.46879, 0.89803, 13.159774], [1.469209, 3.515287, 12.022887], [0.009664, 1.307419, 10.686783], [2.925765, 3.913735, 9.525243], [1.46622, 1.705866, 8.18914], [1.466639, 4.323123, 7.052253], [2.922253, 2.103312, 5.676458], [2.932656, 5.725358, 15.903014], [2.930615, 8.337442, 17.052538], [1.470267, 6.114531, 18.371809], [1.468057, 8.716675, 19.562474], [4.383692, 6.17682, 0.649553], [4.381482, 8.778964, 1.840217], [2.921134, 6.556053, 3.159488], [2.919093, 9.168136, 4.309012], [1.471336, 7.954012, 14.535569], [2.92695, 5.734201, 13.159774], [2.927369, 8.351458, 12.022887], [1.467824, 6.143589, 10.686783], [4.383925, 8.749905, 9.525243], [2.92438, 6.542037, 8.18914], [2.924799, 9.159294, 7.052253], [4.380413, 6.939483, 5.676458], [4.390816, 0.889188, 15.903014], [4.388776, 3.501271, 17.052538], [2.928428, 1.27836, 18.371809], [2.926217, 3.880504, 19.562474], [5.841853, 1.340649, 0.649553], [5.839642, 3.942793, 1.840217], [4.379294, 1.719882, 3.159488], [4.377253, 4.331966, 4.309012], [2.929496, 3.117841, 14.535569], [4.38511, 0.89803, 13.159774], [4.385529, 3.515287, 12.022887], [2.925984, 1.307419, 10.686783], [5.842086, 3.913735, 9.525243], [4.382541, 1.705866, 8.18914], [4.382959, 4.323123, 7.052253], [5.838574, 2.103312, 5.676458], [5.848977, 5.725358, 15.903014], [5.846936, 8.337442, 17.052538], [4.386588, 6.114531, 18.371809], [4.384377, 8.716675, 19.562474], [7.300013, 6.17682, 0.649553], [7.297802, 8.778964, 1.840217], [5.837454, 6.556053, 3.159488], [5.835413, 9.168136, 4.309012], [4.387656, 7.954012, 14.535569], [5.84327, 5.734201, 13.159774], [5.843689, 8.351458, 12.022887], [4.384144, 6.143589, 10.686783], [7.300246, 8.749905, 9.525243], [5.840701, 6.542037, 8.18914], [5.84112, 9.159294, 7.052253], [7.296734, 6.939483, 5.676458], [7.307137, 0.889188, 15.903014], [7.305096, 3.501271, 17.052538], [5.844748, 1.27836, 18.371809], [5.842537, 3.880504, 19.562474], [0.009212, 1.340649, 0.649553], [0.007001, 3.942793, 1.840217], [7.295614, 1.719882, 3.159488], [7.293574, 4.331966, 4.309012], [5.845817, 3.117841, 14.535569], [7.301431, 0.89803, 13.159774], [7.30185, 3.515287, 12.022887], [5.842305, 1.307419, 10.686783], [0.009445, 3.913735, 9.525243], [7.298861, 1.705866, 8.18914], [7.29928, 4.323123, 7.052253], [0.005933, 2.103312, 5.676458], [0.016336, 5.725358, 15.903014], [0.014295, 8.337442, 17.052538], [7.302908, 6.114531, 18.371809], [7.300698, 8.716675, 19.562474], [1.467372, 6.17682, 0.649553], [1.465161, 8.778964, 1.840217], [0.004813, 6.556053, 3.159488], [0.002772, 9.168136, 4.309012], [7.303977, 7.954012, 14.535569], [0.010629, 5.734201, 13.159774], [0.011048, 8.351458, 12.022887], [7.300465, 6.143589, 10.686783], [1.467605, 8.749905, 9.525243], [0.00806, 6.542037, 8.18914], [0.008479, 9.159294, 7.052253], [1.464093, 6.939483, 5.676458]]}, "relaxed_by_dft_angstrom": {"symbols": ["Au", "Au", "Au", "Au", "Au", "Au", "Au", "Au", "Au", "Au", "Au", "Au", "Au", "Au", "Au", "Au", "Au", "Au", "Au", "Au", "Au", "Au", "Au", "Au", "Au", "Au", "Au", "Au", "Au", "Au", "Au", "Au", "Au", "Au", "Au", "Au", "Au", "Au", "Au", "Au", "Au", "Au", "Au", "Au", "Au", "Au", "Au", "Au", "Au", "Au", "Au", "Au", "Au", "Au", "Au", "Au", "Au", "Au", "Au", "Au", "Au", "Au", "Au", "Au", "Au", "Au", "Au", "Au", "Au", "Au", "Au", "Au", "Au", "Au", "Au", "Au", "Au", "Au", "Au", "Au", "Au", "Au", "Au", "Au", "Au", "Au", "Au", "Au", "Au", "Au", "Au", "Au", "Au", "Au", "Au", "Au"], "cell": [[8.748961, 0.0, 0.0], [0.0, 9.672341, 0.0], [-1.45816, 0.322411, 20.203903]], "positions": [[1.462733, 0.82337, 15.901835], [1.465332, 3.448402, 17.048125], [0.008065, 1.247848, 18.374719], [0.009498, 3.867455, 19.557189], [2.92593, 1.353698, 0.654838], [2.927363, 3.973306, 1.837307], [1.470097, 1.772751, 3.163901], [1.472696, 4.397784, 4.310191], [0.010022, 3.039723, 14.536268], [1.473554, 0.843399, 13.15572], [1.470501, 3.47619, 12.028495], [0.010741, 1.298794, 10.679949], [2.924688, 3.92236, 9.532078], [1.464928, 1.744964, 8.183531], [1.461875, 4.377754, 7.056307], [2.925407, 2.181431, 5.675758], [2.920893, 5.65954, 15.901835], [2.923492, 8.284573, 17.048125], [1.466226, 6.084018, 18.374719], [1.467659, 8.703626, 19.557189], [4.384091, 6.189869, 0.654838], [4.385524, 8.809476, 1.837307], [2.928257, 6.608922, 3.163901], [2.930856, 9.233954, 4.310191], [1.468182, 7.875893, 14.536268], [2.931714, 5.67957, 13.15572], [2.928662, 8.31236, 12.028495], [1.468901, 6.134964, 10.679949], [4.382848, 8.75853, 9.532078], [2.923088, 6.581134, 8.183531], [2.920035, 9.213925, 7.056307], [4.383567, 7.017601, 5.675758], [4.379053, 0.82337, 15.901835], [4.381652, 3.448402, 17.048125], [2.924386, 1.247848, 18.374719], [2.925819, 3.867455, 19.557189], [5.842251, 1.353698, 0.654838], [5.843684, 3.973306, 1.837307], [4.386417, 1.772751, 3.163901], [4.389017, 4.397784, 4.310191], [2.926343, 3.039723, 14.536268], [4.389874, 0.843399, 13.15572], [4.386822, 3.47619, 12.028495], [2.927061, 1.298794, 10.679949], [5.841008, 3.92236, 9.532078], [4.381248, 1.744964, 8.183531], [4.378195, 4.377754, 7.056307], [5.841727, 2.181431, 5.675758], [5.837213, 5.65954, 15.901835], [5.839812, 8.284573, 17.048125], [4.382546, 6.084018, 18.374719], [4.383979, 8.703626, 19.557189], [7.300411, 6.189869, 0.654838], [7.301844, 8.809476, 1.837307], [5.844578, 6.608922, 3.163901], [5.847177, 9.233954, 4.310191], [4.384503, 7.875893, 14.536268], [5.848035, 5.67957, 13.15572], [5.844982, 8.31236, 12.028495], [4.385221, 6.134964, 10.679949], [7.299168, 8.75853, 9.532078], [5.839408, 6.581134, 8.183531], [5.836355, 9.213925, 7.056307], [7.299887, 7.017601, 5.675758], [7.295373, 0.82337, 15.901835], [7.297973, 3.448402, 17.048125], [5.840706, 1.247848, 18.374719], [5.842139, 3.867455, 19.557189], [0.00961, 1.353698, 0.654838], [0.011043, 3.973306, 1.837307], [7.302738, 1.772751, 3.163901], [7.305337, 4.397784, 4.310191], [5.842663, 3.039723, 14.536268], [7.306195, 0.843399, 13.15572], [7.303142, 3.47619, 12.028495], [5.843382, 1.298794, 10.679949], [0.008368, 3.92236, 9.532078], [7.297568, 1.744964, 8.183531], [7.294516, 4.377754, 7.056307], [0.009086, 2.181431, 5.675758], [0.004572, 5.65954, 15.901835], [0.007172, 8.284573, 17.048125], [7.298866, 6.084018, 18.374719], [7.300299, 8.703626, 19.557189], [1.46777, 6.189869, 0.654838], [1.469203, 8.809476, 1.837307], [0.011937, 6.608922, 3.163901], [0.014536, 9.233954, 4.310191], [7.300823, 7.875893, 14.536268], [0.015394, 5.67957, 13.15572], [0.012341, 8.31236, 12.028495], [7.301542, 6.134964, 10.679949], [1.466528, 8.75853, 9.532078], [0.006767, 6.581134, 8.183531], [0.003715, 9.213925, 7.056307], [1.467247, 7.017601, 5.675758]]}}, {"cell": "Σ11(113) tilt boundary with one S", "site": "in place of one Au, 0.8 Å from site 1, with like sites only 2.75 Å apart, 4 neighbours at 2.48–2.56 Å and the next at 3.02", "energy_from_the_grain_eV": -0.427, "k_mesh": [4, 4, 2], "energy_eV": -1251436.4501940815, "stress_GPa": [[1.059, 0.0142, 0.0101], [0.0142, 0.6974, -0.017], [0.0101, -0.017, -0.0247]], "total_site_moment_bohr_magnetons": 0.0, "start_made_by": "relaxation in the learned potential PET-OMat", "start_angstrom": {"symbols": ["Au", "Au", "Au", "Au", "Au", "Au", "Au", "Au", "Au", "Au", "Au", "Au", "Au", "Au", "Au", "Au", "Au", "Au", "Au", "Au", "Au", "Au", "Au", "Au", "Au", "Au", "Au", "Au", "Au", "Au", "Au", "Au", "Au", "Au", "Au", "Au", "Au", "Au", "Au", "Au", "Au", "Au", "Au", "Au", "Au", "Au", "S", "Au", "Au", "Au", "Au", "Au", "Au", "Au", "Au", "Au", "Au", "Au", "Au", "Au", "Au", "Au", "Au", "Au", "Au", "Au", "Au", "Au", "Au", "Au", "Au", "Au", "Au", "Au", "Au", "Au", "Au", "Au", "Au", "Au", "Au", "Au", "Au", "Au", "Au", "Au", "Au", "Au", "Au", "Au", "Au", "Au", "Au", "Au", "Au", "Au"], "cell": [[8.748961, 0.0, 0.0], [0.0, 9.672341, 0.0], [-1.45816, 0.322411, 20.203903]], "positions": [[1.460883, 0.763748, 15.904922], [1.470187, 3.397415, 17.059005], [0.010194, 1.223828, 18.37547], [0.021805, 3.85931, 19.574489], [2.928035, 1.365743, 0.657785], [2.936825, 4.00724, 1.872742], [1.474495, 1.837044, 3.159976], [1.467934, 4.46273, 4.332355], [0.007358, 2.962072, 14.563546], [1.479566, 0.770213, 13.156791], [1.460278, 3.402746, 12.050739], [0.011745, 1.231588, 10.680975], [2.932617, 3.893911, 9.52474], [1.467623, 1.773948, 8.202712], [1.460371, 4.404561, 7.079212], [2.91032, 2.234616, 5.692957], [2.922157, 5.599967, 15.917245], [2.9227, 8.236352, 17.054192], [1.470518, 6.053254, 18.387392], [1.469405, 8.693089, 19.555252], [4.386115, 6.199462, 0.662543], [4.38843, 8.837302, 1.830103], [2.925554, 6.642598, 3.152795], [2.91636, 9.316607, 4.283748], [1.468224, 7.808559, 14.548067], [2.930469, 5.612511, 13.172258], [2.934194, 8.248018, 12.033823], [1.466383, 6.074237, 10.713991], [4.384541, 8.731684, 9.53695], [2.860052, 6.624954, 8.224165], [2.913359, 9.297321, 7.067566], [4.384766, 7.299019, 5.578764], [4.374939, 0.766321, 15.901095], [4.38159, 3.397045, 17.053112], [2.926463, 1.222926, 18.37741], [2.929532, 3.856272, 19.576717], [5.844568, 1.366494, 0.657109], [5.838706, 4.007341, 1.872031], [4.389692, 1.828997, 3.163022], [4.388975, 4.410867, 4.390889], [2.927792, 2.976111, 14.536453], [4.392047, 0.780954, 13.152936], [4.385266, 3.420958, 12.023461], [2.9374, 1.260408, 10.676179], [5.830181, 3.895262, 9.528329], [4.37957, 1.844847, 8.153507], [4.392407, 5.130321, 6.844027], [5.85158, 2.233007, 5.689837], [5.83613, 5.599553, 15.916794], [5.837634, 8.236515, 17.054178], [4.383354, 6.053398, 18.386543], [4.386103, 8.693729, 19.556139], [7.305558, 6.199367, 0.656218], [7.311735, 8.843259, 1.826206], [5.853293, 6.642401, 3.15166], [5.872075, 9.316433, 4.281833], [4.382773, 7.813815, 14.543412], [5.843886, 5.612385, 13.172141], [5.843116, 8.248264, 12.033297], [4.38571, 6.078972, 10.683781], [7.299311, 8.732379, 9.544592], [5.913117, 6.635166, 8.231194], [5.840517, 9.299524, 7.066646], [7.32295, 7.115144, 5.666479], [7.288606, 0.765649, 15.904428], [7.295879, 3.398305, 17.066171], [5.839943, 1.223349, 18.375281], [5.835711, 3.859016, 19.573377], [0.01224, 1.376428, 0.64671], [0.013819, 4.003358, 1.845551], [7.305307, 1.837004, 3.158094], [7.312442, 4.463114, 4.331365], [5.839812, 2.976524, 14.53713], [7.304101, 0.770004, 13.156472], [7.312575, 3.402674, 12.050462], [5.835357, 1.260892, 10.675924], [0.006847, 3.900077, 9.558008], [7.291364, 1.777537, 8.200638], [7.285299, 4.409197, 7.078825], [0.005615, 2.260441, 5.688462], [0.005204, 5.597896, 15.921139], [0.00502, 8.236564, 17.054031], [7.300559, 6.05039, 18.383135], [7.30274, 8.695219, 19.553701], [1.466007, 6.199457, 0.65657], [1.46629, 8.842718, 1.827256], [0.014398, 6.666804, 3.162873], [0.020433, 9.327989, 4.309673], [7.297527, 7.80844, 14.548051], [0.013658, 5.607559, 13.180629], [0.014372, 8.242049, 12.045071], [7.307544, 6.074854, 10.7169], [1.474186, 8.728463, 9.543388], [0.011288, 6.600864, 8.18517], [0.00228, 9.269408, 7.070232], [1.448425, 7.109275, 5.666847]]}, "relaxed_by_dft_angstrom": {"symbols": ["Au", "Au", "Au", "Au", "Au", "Au", "Au", "Au", "Au", "Au", "Au", "Au", "Au", "Au", "Au", "Au", "Au", "Au", "Au", "Au", "Au", "Au", "Au", "Au", "Au", "Au", "Au", "Au", "Au", "Au", "Au", "Au", "Au", "Au", "Au", "Au", "Au", "Au", "Au", "Au", "Au", "Au", "Au", "Au", "Au", "Au", "S", "Au", "Au", "Au", "Au", "Au", "Au", "Au", "Au", "Au", "Au", "Au", "Au", "Au", "Au", "Au", "Au", "Au", "Au", "Au", "Au", "Au", "Au", "Au", "Au", "Au", "Au", "Au", "Au", "Au", "Au", "Au", "Au", "Au", "Au", "Au", "Au", "Au", "Au", "Au", "Au", "Au", "Au", "Au", "Au", "Au", "Au", "Au", "Au", "Au"], "cell": [[8.748961, 0.0, 0.0], [0.0, 9.672341, 0.0], [-1.45816, 0.322411, 20.203903]], "positions": [[1.46585, 0.77082, 15.905501], [1.471959, 3.400218, 17.057326], [0.008067, 1.225814, 18.378633], [0.020971, 3.860746, 19.571171], [2.927877, 1.368509, 0.660275], [2.934256, 4.007945, 1.87123], [1.471553, 1.839696, 3.160829], [1.464364, 4.455613, 4.339129], [0.006207, 2.9799, 14.559167], [1.475036, 0.795711, 13.154533], [1.459726, 3.427599, 12.047032], [0.010788, 1.262994, 10.680652], [2.935337, 3.897439, 9.520544], [1.475749, 1.756784, 8.204623], [1.466277, 4.371584, 7.085115], [2.910411, 2.199336, 5.70288], [2.927302, 5.606327, 15.922623], [2.926043, 8.242706, 17.054717], [1.469645, 6.059682, 18.382008], [1.466268, 8.697156, 19.557086], [4.385979, 6.203141, 0.6542], [4.386448, 8.833859, 1.833333], [2.921712, 6.630342, 3.143412], [2.90059, 9.312626, 4.282756], [1.469774, 7.827338, 14.54657], [2.923916, 5.625573, 13.178656], [2.931997, 8.266809, 12.040279], [1.463912, 6.094901, 10.717687], [4.384782, 8.707954, 9.539051], [2.84719, 6.590747, 8.242953], [2.922471, 9.255244, 7.074362], [4.386437, 7.295959, 5.541373], [4.380734, 0.770787, 15.905282], [4.381952, 3.397705, 17.063622], [2.923969, 1.224812, 18.38137], [2.925645, 3.860858, 19.578535], [5.842984, 1.368996, 0.661219], [5.839086, 4.00578, 1.87148], [4.38623, 1.8208, 3.168904], [4.383805, 4.379004, 4.381932], [2.93063, 2.988616, 14.537494], [4.388548, 0.798558, 13.155056], [4.384813, 3.437875, 12.023741], [2.940641, 1.270338, 10.675241], [5.830751, 3.898427, 9.518169], [4.383736, 1.823202, 8.155219], [4.394396, 5.154957, 6.785687], [5.859355, 2.197672, 5.701464], [5.840149, 5.602125, 15.923511], [5.840711, 8.238879, 17.056378], [4.381786, 6.059466, 18.384343], [4.384669, 8.698478, 19.558289], [7.305012, 6.200025, 0.650361], [7.305706, 8.839387, 1.827731], [5.851761, 6.629591, 3.144294], [5.875572, 9.311735, 4.28347], [4.385458, 7.818994, 14.545068], [5.844466, 5.624771, 13.179093], [5.840504, 8.268216, 12.040125], [4.384254, 6.077753, 10.704948], [7.300727, 8.740587, 9.54642], [5.924747, 6.599601, 8.247085], [5.844474, 9.25884, 7.07375], [7.329077, 7.091615, 5.664046], [7.295261, 0.769448, 15.904173], [7.297859, 3.401173, 17.066726], [5.842223, 1.225843, 18.379697], [5.834036, 3.861312, 19.574534], [0.011542, 1.37478, 0.653786], [0.012733, 4.004425, 1.84328], [7.304238, 1.838775, 3.162645], [7.309934, 4.456282, 4.335758], [5.8391, 2.988254, 14.540717], [7.300296, 0.795803, 13.154222], [7.30758, 3.428317, 12.044287], [5.828922, 1.271041, 10.673481], [0.008885, 3.913838, 9.553921], [7.29241, 1.760352, 8.205281], [7.295945, 4.374178, 7.079933], [0.01096, 2.231959, 5.686356], [0.009661, 5.60222, 15.917], [0.007245, 8.237239, 17.052057], [7.300996, 6.053052, 18.383446], [7.30105, 8.698594, 19.555808], [1.467579, 6.198712, 0.64909], [1.466612, 8.83913, 1.827727], [0.013095, 6.658535, 3.15593], [0.013695, 9.311855, 4.304164], [7.298079, 7.825157, 14.54757], [0.009163, 5.634462, 13.17617], [0.011346, 8.271046, 12.043777], [7.303764, 6.094024, 10.718623], [1.470827, 8.739714, 9.54503], [0.012223, 6.588234, 8.175937], [0.00733, 9.254116, 7.068492], [1.446449, 7.09421, 5.663411]]}}, {"cell": "Σ11(113) tilt boundary with one S", "site": "in place of one Au, 0.8 Å from site 2, with like sites only 2.92 Å apart, 7 neighbours at 2.49–3.06 Å and the next at 3.33", "energy_from_the_grain_eV": -0.337, "k_mesh": [4, 4, 2], "energy_eV": -1251436.359130013, "stress_GPa": [[1.0312, 0.0005, 0.0099], [0.0005, 0.7519, -0.0995], [0.0099, -0.0995, -0.1387]], "total_site_moment_bohr_magnetons": 0.0, "start_made_by": "relaxation in the learned potential PET-OMat", "start_angstrom": {"symbols": ["Au", "S", "Au", "Au", "Au", "Au", "Au", "Au", "Au", "Au", "Au", "Au", "Au", "Au", "Au", "Au", "Au", "Au", "Au", "Au", "Au", "Au", "Au", "Au", "Au", "Au", "Au", "Au", "Au", "Au", "Au", "Au", "Au", "Au", "Au", "Au", "Au", "Au", "Au", "Au", "Au", "Au", "Au", "Au", "Au", "Au", "Au", "Au", "Au", "Au", "Au", "Au", "Au", "Au", "Au", "Au", "Au", "Au", "Au", "Au", "Au", "Au", "Au", "Au", "Au", "Au", "Au", "Au", "Au", "Au", "Au", "Au", "Au", "Au", "Au", "Au", "Au", "Au", "Au", "Au", "Au", "Au", "Au", "Au", "Au", "Au", "Au", "Au", "Au", "Au", "Au", "Au", "Au", "Au", "Au", "Au"], "cell": [[8.748961, 0.0, 0.0], [0.0, 9.672341, 0.0], [-1.45816, 0.322411, 20.203903]], "positions": [[1.460475, 0.75358, 15.936604], [1.463707, 3.550019, 16.250268], [0.014785, 1.272672, 18.382388], [0.034753, 3.892637, 19.541799], [2.93008, 1.417956, 0.651849], [2.933085, 4.028676, 1.83523], [1.477621, 1.817483, 3.165555], [1.483399, 4.435042, 4.311719], [-0.10337, 2.957632, 14.428396], [1.471888, 0.809651, 13.157359], [1.468722, 3.457235, 11.990723], [0.011789, 1.278698, 10.680916], [2.925985, 3.920538, 9.514913], [1.464862, 1.753004, 8.182344], [1.458606, 4.39798, 7.051174], [2.926748, 2.213099, 5.679867], [2.947897, 5.672416, 15.9384], [2.931517, 8.273631, 17.092849], [1.467972, 6.11207, 18.422286], [1.471608, 8.7669, 19.582759], [4.387757, 6.23285, 0.682034], [4.389681, 8.862569, 1.852758], [2.933995, 6.659326, 3.180838], [2.938049, 9.280336, 4.323016], [1.466475, 7.84752, 14.539132], [2.928428, 5.658248, 13.161642], [2.926252, 8.283155, 12.03107], [1.467918, 6.118703, 10.689838], [4.382231, 8.741797, 9.545809], [2.923411, 6.587115, 8.197518], [2.919005, 9.227945, 7.067464], [4.383578, 7.049255, 5.689891], [4.377787, 0.787073, 15.926621], [4.382693, 3.41367, 17.115928], [2.919401, 1.272848, 18.382351], [2.90478, 3.893085, 19.540578], [5.8426, 1.396075, 0.661474], [5.848171, 4.012203, 1.867035], [4.390791, 1.818619, 3.168249], [4.393326, 4.435473, 4.316656], [3.03376, 2.957608, 14.424839], [4.398471, 0.778178, 13.162407], [4.394789, 3.435072, 12.003129], [2.926143, 1.28119, 10.678271], [5.8386, 3.907875, 9.543551], [4.377814, 1.752052, 8.184895], [4.382599, 4.397621, 7.060133], [5.843846, 2.207229, 5.688715], [5.836202, 5.612222, 15.944765], [5.839617, 8.247266, 17.08271], [4.379342, 6.077352, 18.416551], [4.39562, 8.712056, 19.595492], [7.30333, 6.212449, 0.701188], [7.306448, 8.856407, 1.859678], [5.847316, 6.654576, 3.18907], [5.854076, 9.278437, 4.326716], [4.37813, 7.825027, 14.567539], [5.842956, 5.618033, 13.189204], [5.84416, 8.264372, 12.063307], [4.393322, 6.115867, 10.695899], [7.301264, 8.739437, 9.547053], [5.838715, 6.593385, 8.192463], [5.834769, 9.231048, 7.072882], [7.303731, 7.048595, 5.690065], [7.290083, 0.786381, 15.927463], [7.293579, 3.414006, 17.116391], [5.841726, 1.228994, 18.399672], [5.844535, 3.884638, 19.604749], [0.015712, 1.395452, 0.660666], [0.015429, 4.01164, 1.86646], [7.307491, 1.818088, 3.172723], [7.312705, 4.438141, 4.341189], [5.83971, 2.992611, 14.583017], [7.294538, 0.779187, 13.163784], [7.290385, 3.435153, 12.005568], [5.842724, 1.256707, 10.672299], [0.008562, 3.918619, 9.519675], [7.301363, 1.74704, 8.190829], [7.285296, 4.393779, 7.078102], [0.010251, 2.209395, 5.683303], [-0.024012, 5.673321, 15.940095], [-0.001025, 8.273972, 17.093843], [7.304347, 6.076998, 18.417526], [7.295146, 8.712139, 19.595589], [1.471576, 6.232666, 0.681135], [1.47607, 8.861864, 1.851866], [0.020162, 6.6543, 3.187266], [0.021872, 9.278191, 4.323225], [7.303738, 7.82462, 14.567739], [0.009506, 5.657907, 13.162027], [0.01274, 8.282231, 12.03293], [7.290663, 6.114667, 10.695984], [1.467572, 8.74931, 9.537918], [0.006905, 6.587997, 8.197744], [0.00259, 9.226102, 7.067595], [1.470882, 7.047359, 5.689854]]}, "relaxed_by_dft_angstrom": {"symbols": ["Au", "S", "Au", "Au", "Au", "Au", "Au", "Au", "Au", "Au", "Au", "Au", "Au", "Au", "Au", "Au", "Au", "Au", "Au", "Au", "Au", "Au", "Au", "Au", "Au", "Au", "Au", "Au", "Au", "Au", "Au", "Au", "Au", "Au", "Au", "Au", "Au", "Au", "Au", "Au", "Au", "Au", "Au", "Au", "Au", "Au", "Au", "Au", "Au", "Au", "Au", "Au", "Au", "Au", "Au", "Au", "Au", "Au", "Au", "Au", "Au", "Au", "Au", "Au", "Au", "Au", "Au", "Au", "Au", "Au", "Au", "Au", "Au", "Au", "Au", "Au", "Au", "Au", "Au", "Au", "Au", "Au", "Au", "Au", "Au", "Au", "Au", "Au", "Au", "Au", "Au", "Au", "Au", "Au", "Au", "Au"], "cell": [[8.748961, 0.0, 0.0], [0.0, 9.672341, 0.0], [-1.45816, 0.322411, 20.203903]], "positions": [[1.466567, 0.782274, 15.953972], [1.457812, 3.565534, 16.269503], [0.020116, 1.267965, 18.390949], [0.034649, 3.873623, 19.546175], [2.929864, 1.390759, 0.659921], [2.930034, 4.010169, 1.83302], [1.476131, 1.814141, 3.166147], [1.476372, 4.438178, 4.308723], [-0.111164, 2.977356, 14.429246], [1.468495, 0.813566, 13.178323], [1.467602, 3.453021, 11.992775], [0.012384, 1.274344, 10.69127], [2.927091, 3.914678, 9.511788], [1.464838, 1.749927, 8.193165], [1.465423, 4.391898, 7.051731], [2.926473, 2.209457, 5.683967], [2.961819, 5.692224, 15.943256], [2.931632, 8.282604, 17.091379], [1.469627, 6.100467, 18.421914], [1.470704, 8.745586, 19.587524], [4.388502, 6.215913, 0.676744], [4.38945, 8.848003, 1.856969], [2.930624, 6.654958, 3.177705], [2.930849, 9.276255, 4.328331], [1.467798, 7.871646, 14.546664], [2.920479, 5.653746, 13.168184], [2.923884, 8.28047, 12.039534], [1.466205, 6.109663, 10.691553], [4.379732, 8.7432, 9.546368], [2.924176, 6.582824, 8.197816], [2.922206, 9.227219, 7.075337], [4.38261, 7.045742, 5.68832], [4.384346, 0.800979, 15.930438], [4.390024, 3.420812, 17.117601], [2.916822, 1.268612, 18.389997], [2.902706, 3.873194, 19.545245], [5.842027, 1.380856, 0.66041], [5.847535, 4.003836, 1.859692], [4.387985, 1.810455, 3.173207], [4.385141, 4.434715, 4.305822], [3.044377, 2.98388, 14.435977], [4.394278, 0.790131, 13.166735], [4.392096, 3.44539, 11.996586], [2.921994, 1.275314, 10.688849], [5.838852, 3.915374, 9.528381], [4.381948, 1.750411, 8.187096], [4.389166, 4.395183, 7.051307], [5.846318, 2.208239, 5.68541], [5.842842, 5.622606, 15.934615], [5.841342, 8.254268, 17.075916], [4.377817, 6.070359, 18.410899], [4.392856, 8.702817, 19.588663], [7.30232, 6.2056, 0.686792], [7.305471, 8.850002, 1.857413], [5.846242, 6.653609, 3.182776], [5.849255, 9.278855, 4.328877], [4.381957, 7.843342, 14.559795], [5.841898, 5.635219, 13.177305], [5.840312, 8.275264, 12.044539], [4.387426, 6.113644, 10.691882], [7.300688, 8.74222, 9.547717], [5.841681, 6.590275, 8.18844], [5.840488, 9.225698, 7.076886], [7.305176, 7.051882, 5.685201], [7.295483, 0.800674, 15.928946], [7.299825, 3.421777, 17.118418], [5.843079, 1.224299, 18.397555], [5.843589, 3.875446, 19.595313], [0.01434, 1.381137, 0.659639], [0.01215, 4.005472, 1.858476], [7.303319, 1.816817, 3.16832], [7.310061, 4.444783, 4.328273], [5.840266, 3.018249, 14.577373], [7.288639, 0.787894, 13.164429], [7.290222, 3.443986, 11.994396], [5.839659, 1.270865, 10.673494], [0.008152, 3.915976, 9.515722], [7.303912, 1.746072, 8.1914], [7.289734, 4.391375, 7.066696], [0.011433, 2.212048, 5.682725], [-0.023655, 5.698399, 15.947047], [0.00358, 8.285455, 17.092921], [7.307207, 6.071081, 18.413056], [7.295222, 8.702079, 19.588726], [1.470973, 6.215841, 0.676297], [1.472218, 8.848891, 1.855437], [0.017099, 6.658012, 3.180373], [0.018248, 9.284916, 4.327371], [7.302419, 7.842932, 14.559826], [0.014746, 5.651309, 13.172753], [0.010246, 8.277515, 12.041893], [7.293768, 6.112335, 10.696065], [1.465618, 8.741715, 9.548351], [0.006315, 6.581424, 8.197807], [0.010632, 9.2233, 7.075428], [1.47143, 7.043094, 5.692781]]}}, {"cell": "Σ11(113) tilt boundary with one S", "site": "in place of one Au, 0.8 Å from site 3, with like sites only 2.92 Å apart, 3 neighbours at 2.44–2.54 Å and the next at 2.88", "energy_from_the_grain_eV": -0.296, "k_mesh": [4, 4, 2], "energy_eV": -1251436.316663599, "stress_GPa": [[1.1239, 0.0022, 0.0053], [0.0022, 0.5534, -0.0517], [0.0053, -0.0517, -0.1719]], "total_site_moment_bohr_magnetons": 0.0, "start_made_by": "relaxation in the learned potential PET-OMat", "start_angstrom": {"symbols": ["Au", "Au", "Au", "Au", "Au", "Au", "Au", "Au", "Au", "Au", "Au", "Au", "Au", "Au", "Au", "Au", "Au", "Au", "Au", "Au", "Au", "Au", "Au", "Au", "Au", "Au", "Au", "Au", "Au", "Au", "Au", "S", "Au", "Au", "Au", "Au", "Au", "Au", "Au", "Au", "Au", "Au", "Au", "Au", "Au", "Au", "Au", "Au", "Au", "Au", "Au", "Au", "Au", "Au", "Au", "Au", "Au", "Au", "Au", "Au", "Au", "Au", "Au", "Au", "Au", "Au", "Au", "Au", "Au", "Au", "Au", "Au", "Au", "Au", "Au", "Au", "Au", "Au", "Au", "Au", "Au", "Au", "Au", "Au", "Au", "Au", "Au", "Au", "Au", "Au", "Au", "Au", "Au", "Au", "Au", "Au"], "cell": [[8.748961, 0.0, 0.0], [0.0, 9.672341, 0.0], [-1.45816, 0.322411, 20.203903]], "positions": [[1.453531, 0.824154, 15.903633], [1.458216, 3.454266, 17.052935], [0.003031, 1.271063, 18.369857], [0.002921, 3.90098, 19.556035], [2.92138, 1.378751, 0.631857], [2.919868, 3.982736, 1.837076], [1.461386, 1.820723, 3.16134], [1.455403, 4.41846, 4.315234], [0.008552, 3.036075, 14.541226], [1.481023, 0.834011, 13.159995], [1.479268, 3.467611, 12.043935], [0.018273, 1.295531, 10.690237], [2.922271, 3.911721, 9.551114], [1.461517, 1.766242, 8.215923], [1.479197, 4.408651, 7.061853], [2.89508, 2.1436, 5.727904], [2.910208, 5.658135, 15.905497], [2.917391, 8.287569, 17.053808], [1.464013, 6.100508, 18.381475], [1.468009, 8.724948, 19.562105], [4.381448, 6.209341, 0.657682], [4.384988, 8.831721, 1.850197], [2.846751, 6.660091, 3.116553], [2.916597, 9.275858, 4.339449], [1.467637, 7.871968, 14.548388], [2.940025, 5.671731, 13.163449], [2.937503, 8.30064, 12.035703], [1.470101, 6.130519, 10.712143], [4.391714, 8.729601, 9.538807], [2.944421, 6.579888, 8.196954], [2.940036, 9.192695, 7.078918], [4.37994, 6.51641, 5.091671], [4.370286, 0.821006, 15.905327], [4.375669, 3.456193, 17.052799], [2.920375, 1.262728, 18.366826], [2.922068, 3.891791, 19.559133], [5.839248, 1.380195, 0.632671], [5.843557, 3.985802, 1.838224], [4.385083, 1.731464, 3.1452], [4.383706, 4.190497, 4.321097], [2.925185, 3.032807, 14.546876], [4.398426, 0.830308, 13.16252], [4.392078, 3.461046, 12.040364], [2.936679, 1.280592, 10.690199], [5.859436, 3.913107, 9.550605], [4.38826, 1.716321, 8.204676], [4.388344, 4.349472, 7.114969], [5.875789, 2.147024, 5.72442], [5.835366, 5.661204, 15.915889], [5.833342, 8.290034, 17.056031], [4.37806, 6.100256, 18.375017], [4.379866, 8.725172, 19.559141], [7.292672, 6.237666, 0.671368], [7.307862, 8.878284, 1.837621], [5.924713, 6.663663, 3.117722], [5.861272, 9.276136, 4.340763], [4.383543, 7.866614, 14.545044], [5.851369, 5.671328, 13.16913], [5.851538, 8.299726, 12.037207], [4.3945, 6.109429, 10.689276], [7.312457, 8.749688, 9.544948], [5.836817, 6.58186, 8.195952], [5.832061, 9.195056, 7.080362], [7.292408, 7.08981, 5.723882], [7.285638, 0.820762, 15.904214], [7.290803, 3.454161, 17.048533], [5.83697, 1.270292, 18.370337], [5.840421, 3.900989, 19.556166], [0.005993, 1.402572, 0.650172], [0.007041, 4.031072, 1.831915], [7.307808, 1.821028, 3.161026], [7.312656, 4.420615, 4.31457], [5.838477, 3.032931, 14.545667], [7.315988, 0.834654, 13.16027], [7.305258, 3.468087, 12.044973], [5.850304, 1.281802, 10.690205], [0.015075, 3.939223, 9.556725], [7.314071, 1.769393, 8.213414], [7.294949, 4.413466, 7.06037], [0.010769, 2.231141, 5.699342], [-0.012037, 5.663862, 15.933723], [0.003405, 8.294916, 17.058975], [7.292819, 6.115508, 18.412418], [7.298209, 8.747105, 19.557891], [1.467008, 6.23724, 0.673144], [1.461889, 8.878139, 1.839453], [0.011806, 6.655546, 3.213093], [0.014466, 9.288806, 4.325756], [7.299484, 7.873393, 14.55015], [0.022533, 5.669795, 13.193204], [0.019405, 8.301498, 12.044265], [7.315744, 6.130765, 10.714761], [1.470152, 8.748752, 9.54492], [0.016033, 6.588958, 8.204194], [0.0118, 9.251469, 7.077723], [1.48765, 7.085214, 5.726297]]}, "relaxed_by_dft_angstrom": {"symbols": ["Au", "Au", "Au", "Au", "Au", "Au", "Au", "Au", "Au", "Au", "Au", "Au", "Au", "Au", "Au", "Au", "Au", "Au", "Au", "Au", "Au", "Au", "Au", "Au", "Au", "Au", "Au", "Au", "Au", "Au", "Au", "S", "Au", "Au", "Au", "Au", "Au", "Au", "Au", "Au", "Au", "Au", "Au", "Au", "Au", "Au", "Au", "Au", "Au", "Au", "Au", "Au", "Au", "Au", "Au", "Au", "Au", "Au", "Au", "Au", "Au", "Au", "Au", "Au", "Au", "Au", "Au", "Au", "Au", "Au", "Au", "Au", "Au", "Au", "Au", "Au", "Au", "Au", "Au", "Au", "Au", "Au", "Au", "Au", "Au", "Au", "Au", "Au", "Au", "Au", "Au", "Au", "Au", "Au", "Au", "Au"], "cell": [[8.748961, 0.0, 0.0], [0.0, 9.672341, 0.0], [-1.45816, 0.322411, 20.203903]], "positions": [[1.463167, 0.827413, 15.909451], [1.462236, 3.456257, 17.055759], [0.002585, 1.266776, 18.373893], [0.003843, 3.904218, 19.560012], [2.920082, 1.388609, 0.634734], [2.921907, 4.009002, 1.847731], [1.463477, 1.818421, 3.15358], [1.452143, 4.410794, 4.315592], [0.01063, 3.035714, 14.538942], [1.476117, 0.829989, 13.16399], [1.478153, 3.464702, 12.039781], [0.016261, 1.293012, 10.694504], [2.923612, 3.922537, 9.545572], [1.463271, 1.760454, 8.213712], [1.479825, 4.402016, 7.062149], [2.891119, 2.130741, 5.727973], [2.918266, 5.661442, 15.907308], [2.919331, 8.287654, 17.055179], [1.463531, 6.100489, 18.375469], [1.467876, 8.728426, 19.55928], [4.38086, 6.220155, 0.664122], [4.382194, 8.839104, 1.851073], [2.843569, 6.682821, 3.129708], [2.916736, 9.279474, 4.341258], [1.470202, 7.873795, 14.544539], [2.935786, 5.671703, 13.164051], [2.934346, 8.302518, 12.031772], [1.465897, 6.129377, 10.708514], [4.391942, 8.750119, 9.54031], [2.943415, 6.593609, 8.209748], [2.950811, 9.192524, 7.078474], [4.37447, 6.46265, 5.138964], [4.374714, 0.819686, 15.908727], [4.377044, 3.454417, 17.057942], [2.920326, 1.266089, 18.374157], [2.92108, 3.90142, 19.565619], [5.841103, 1.387631, 0.633226], [5.84225, 4.010019, 1.845746], [4.384896, 1.731818, 3.128988], [4.38428, 4.16251, 4.3255], [2.927938, 3.041561, 14.546756], [4.389206, 0.834977, 13.164614], [4.390647, 3.466443, 12.037014], [2.933081, 1.290184, 10.692982], [5.857015, 3.920692, 9.544615], [4.390715, 1.732394, 8.20349], [4.389797, 4.363005, 7.115818], [5.883534, 2.128702, 5.725165], [5.842436, 5.656885, 15.911517], [5.83655, 8.288399, 17.05289], [4.378907, 6.101821, 18.373171], [4.374348, 8.727031, 19.56046], [7.291368, 6.237961, 0.666955], [7.306682, 8.874939, 1.832695], [5.922835, 6.683998, 3.135131], [5.857825, 9.278664, 4.338643], [4.384675, 7.869959, 14.543961], [5.847346, 5.672439, 13.165164], [5.84854, 8.305847, 12.03981], [4.392521, 6.123037, 10.69343], [7.309501, 8.755192, 9.541512], [5.83612, 6.594092, 8.20322], [5.827293, 9.191394, 7.076012], [7.305203, 7.079853, 5.727208], [7.293683, 0.823085, 15.910527], [7.295584, 3.451361, 17.052562], [5.836534, 1.264833, 18.37419], [5.837335, 3.903245, 19.558544], [0.005791, 1.399885, 0.643716], [0.008, 4.026427, 1.83253], [7.306288, 1.820385, 3.153242], [7.314932, 4.414295, 4.314636], [5.839259, 3.032674, 14.545844], [7.310197, 0.83349, 13.166694], [7.303063, 3.46722, 12.040636], [5.848205, 1.290293, 10.695893], [0.014921, 3.933733, 9.548412], [7.315073, 1.760209, 8.213553], [7.297129, 4.401941, 7.059417], [0.012008, 2.202016, 5.69197], [-0.006576, 5.661474, 15.923099], [0.007675, 8.292039, 17.053496], [7.293227, 6.107628, 18.397111], [7.295219, 8.73284, 19.55334], [1.470387, 6.238279, 0.666191], [1.458909, 8.874964, 1.832411], [0.008748, 6.64622, 3.204293], [0.014133, 9.277772, 4.316169], [7.301002, 7.871968, 14.547306], [0.020628, 5.663755, 13.182938], [0.013428, 8.299981, 12.041143], [7.311652, 6.130036, 10.708573], [1.468691, 8.753996, 9.541882], [0.014439, 6.583497, 8.202087], [0.015245, 9.243095, 7.072098], [1.484073, 7.07342, 5.732292]]}}, {"cell": "clean Σ5(100) twist boundary", "k_mesh": [4, 4, 2], "energy_eV": -1316346.947718376, "stress_GPa": [[1.8846, -0.038, -0.0541], [-0.038, 1.7833, 0.018], [-0.0541, 0.018, 0.1908]], "total_site_moment_bohr_magnetons": 0.0, "start_made_by": "relaxation in the learned potential PET-OMat", "start_angstrom": {"symbols": ["Au", "Au", "Au", "Au", "Au", "Au", "Au", "Au", "Au", "Au", "Au", "Au", "Au", "Au", "Au", "Au", "Au", "Au", "Au", "Au", "Au", "Au", "Au", "Au", "Au", "Au", "Au", "Au", "Au", "Au", "Au", "Au", "Au", "Au", "Au", "Au", "Au", "Au", "Au", "Au", "Au", "Au", "Au", "Au", "Au", "Au", "Au", "Au", "Au", "Au", "Au", "Au", "Au", "Au", "Au", "Au", "Au", "Au", "Au", "Au", "Au", "Au", "Au", "Au", "Au", "Au", "Au", "Au", "Au", "Au", "Au", "Au", "Au", "Au", "Au", "Au", "Au", "Au", "Au", "Au", "Au", "Au", "Au", "Au", "Au", "Au", "Au", "Au", "Au", "Au", "Au", "Au", "Au", "Au", "Au", "Au", "Au", "Au", "Au", "Au"], "cell": [[8.748961, -2.91632, 0.0], [2.91632, 8.748961, 0.0], [1.749792, -0.583264, 21.268301]], "positions": [[10.52832, 2.248546, 17.20622], [4.685574, 2.324675, 16.860195], [4.673985, 5.31329, 17.206249], [7.675675, 2.337467, 17.205697], [10.43812, -0.601266, 17.205359], [11.928068, 3.802462, 19.191777], [6.127068, 3.735578, 19.197805], [9.05504, 0.870618, 19.289798], [3.24663, 0.924336, 19.188972], [3.276237, 3.7679, 19.193999], [0.018773, 0.001207, 0.010574], [10.527249, -0.582976, 21.277035], [10.520151, 2.338549, 21.267928], [2.93247, 2.913242, 0.02152], [2.925372, 5.834768, 0.012413], [1.524553, 1.449329, 2.097671], [10.176384, 1.483891, 2.09545], [10.205991, 4.327455, 2.100476], [4.397581, 4.381173, 1.99965], [7.325553, 1.516214, 2.091643], [2.9243, 3.003246, 4.083229], [3.014501, 5.853057, 4.08409], [5.776946, 2.914324, 4.083752], [8.778636, -0.061499, 4.0832], [8.767047, 2.927117, 4.429254], [2.695462, 1.97962, 14.71824], [10.855504, 3.252784, 14.71735], [4.333188, 4.31359, 14.71738], [6.668658, 2.67314, 14.717902], [9.053063, 0.868845, 15.063404], [4.685056, 2.32728, 12.633801], [4.145741, 6.396571, 12.731822], [9.364015, -1.114792, 12.734627], [8.74641, 2.862464, 12.725794], [11.046468, 1.177823, 12.729601], [9.642631, -3.206745, 10.644724], [9.058894, 0.871101, 10.633778], [2.635133, 2.047729, 10.646564], [10.817488, 3.204062, 10.642885], [4.393726, 4.380691, 10.655671], [8.767564, 2.924512, 8.655648], [2.406153, 4.073968, 8.559848], [4.706211, 2.389328, 8.563655], [4.088606, 6.366584, 8.554822], [9.30688, -1.14478, 8.557627], [10.757159, 3.272172, 6.571209], [4.399557, 4.382946, 6.226045], [6.783963, 2.578652, 6.571547], [9.119432, 0.938202, 6.572069], [2.597117, 1.999008, 6.572098], [4.695679, -0.667775, 17.20622], [10.518215, 5.240995, 16.860195], [7.590305, -0.519351, 17.206249], [1.843034, -0.578853, 17.205697], [7.521799, 5.231375, 17.205359], [6.095427, 0.886142, 19.191777], [9.043388, -2.097063, 19.197805], [6.138719, 6.703259, 19.289798], [9.079271, 3.840657, 19.188972], [9.108878, 6.684221, 19.193999], [5.851414, 2.917528, 0.010574], [7.610928, 5.249665, 21.277035], [4.68751, -0.577771, 21.267928], [8.765111, 5.829563, 0.02152], [5.841692, 0.002127, 0.012413], [7.357194, 4.36565, 2.097671], [4.343743, -1.432429, 2.09545], [4.37335, 1.411135, 2.100476], [7.313901, -1.451468, 1.99965], [4.409232, 7.348855, 2.091643], [8.756941, 5.919566, 4.083229], [5.930821, 0.020416, 4.08409], [11.609587, 5.830644, 4.083752], [5.862316, 5.771142, 4.0832], [2.934406, 0.010796, 4.429254], [8.528103, 4.89594, 14.71824], [5.022863, 0.336463, 14.71735], [7.249509, -1.519051, 14.71738], [9.584978, -3.159501, 14.717902], [6.136743, 6.701486, 15.063404], [10.517697, 5.2436, 12.633801], [7.062061, 0.56393, 12.731822], [6.447695, 4.717849, 12.734627], [2.913769, -0.053857, 12.725794], [5.213827, -1.738497, 12.729601], [6.72631, 2.625896, 10.644724], [6.142574, 6.703742, 10.633778], [8.467774, 4.96405, 10.646564], [4.984847, 0.287742, 10.642885], [7.310047, -1.45195, 10.655671], [2.934923, 0.008191, 8.655648], [5.322473, -1.758673, 8.559848], [10.538852, 5.305648, 8.563655], [7.004926, 0.533943, 8.554822], [6.39056, 4.687861, 8.557627], [4.924518, 0.355851, 6.571209], [7.315878, -1.449695, 6.226045], [3.867642, 8.411293, 6.571547], [6.203112, 6.770843, 6.572069], [8.429758, 4.915328, 6.572098]]}, "relaxed_by_dft_angstrom": {"symbols": ["Au", "Au", "Au", "Au", "Au", "Au", "Au", "Au", "Au", "Au", "Au", "Au", "Au", "Au", "Au", "Au", "Au", "Au", "Au", "Au", "Au", "Au", "Au", "Au", "Au", "Au", "Au", "Au", "Au", "Au", "Au", "Au", "Au", "Au", "Au", "Au", "Au", "Au", "Au", "Au", "Au", "Au", "Au", "Au", "Au", "Au", "Au", "Au", "Au", "Au", "Au", "Au", "Au", "Au", "Au", "Au", "Au", "Au", "Au", "Au", "Au", "Au", "Au", "Au", "Au", "Au", "Au", "Au", "Au", "Au", "Au", "Au", "Au", "Au", "Au", "Au", "Au", "Au", "Au", "Au", "Au", "Au", "Au", "Au", "Au", "Au", "Au", "Au", "Au", "Au", "Au", "Au", "Au", "Au", "Au", "Au", "Au", "Au", "Au", "Au"], "cell": [[8.748961, -2.91632, 0.0], [2.91632, 8.748961, 0.0], [1.749792, -0.583264, 21.268301]], "positions": [[10.526207, 2.264002, 17.208182], [4.684093, 2.327112, 16.847706], [4.674184, 5.304876, 17.207951], [7.659124, 2.337966, 17.210229], [10.451172, -0.59909, 17.207412], [11.932421, 3.810074, 19.191038], [6.125629, 3.748337, 19.205041], [9.05925, 0.8701, 19.289341], [3.245659, 0.915497, 19.188831], [3.271506, 3.769402, 19.191925], [0.018774, 0.001207, 0.010574], [10.532606, -0.584734, 21.27878], [10.524332, 2.340078, 21.271041], [2.928289, 2.911713, 0.018408], [2.920015, 5.836526, 0.010669], [1.5202, 1.441717, 2.098411], [10.181115, 1.48239, 2.097524], [10.206961, 4.336295, 2.100617], [4.393371, 4.381691, 2.000107], [7.326992, 1.503454, 2.084407], [2.926414, 2.98779, 4.081267], [3.001449, 5.850881, 4.082037], [5.793497, 2.913825, 4.07922], [8.778437, -0.053084, 4.081498], [8.768527, 2.92468, 4.441743], [2.686326, 1.989192, 14.716188], [10.850295, 3.246172, 14.715649], [4.344153, 4.324686, 14.715418], [6.682198, 2.663608, 14.71337], [9.05571, 0.869907, 15.075893], [4.681378, 2.329391, 12.634258], [4.146825, 6.405272, 12.732562], [9.359488, -1.122446, 12.734768], [8.755216, 2.871808, 12.718558], [11.051153, 1.176186, 12.731675], [9.642631, -3.206745, 10.644724], [9.061322, 0.867369, 10.63689], [2.629792, 2.049537, 10.64482], [10.822828, 3.202255, 10.644629], [4.391299, 4.384423, 10.652558], [8.771243, 2.922401, 8.655191], [2.401467, 4.075605, 8.557774], [4.697404, 2.379983, 8.570891], [4.093133, 6.374237, 8.554681], [9.305796, -1.153481, 8.556887], [10.766295, 3.262599, 6.573261], [4.396911, 4.381885, 6.213555], [6.770423, 2.588183, 6.576078], [9.108468, 0.927105, 6.574031], [2.602325, 2.005619, 6.5738], [4.693566, -0.652319, 17.208182], [10.516734, 5.243432, 16.847706], [7.590505, -0.527765, 17.207951], [1.826484, -0.578354, 17.210229], [7.534852, 5.233551, 17.207412], [6.09978, 0.893754, 19.191038], [9.041949, -2.084303, 19.205041], [6.142929, 6.702741, 19.289341], [9.0783, 3.831817, 19.188831], [9.104147, 6.685722, 19.191925], [5.851414, 2.917528, 0.010574], [7.616285, 5.247906, 21.27878], [4.691691, -0.576242, 21.271041], [8.760929, 5.828033, 0.018408], [5.836336, 0.003885, 0.010669], [7.352841, 4.358038, 2.098411], [4.348474, -1.433931, 2.097524], [4.374321, 1.419974, 2.100617], [7.309692, -1.450949, 2.000107], [4.410671, 7.336095, 2.084407], [8.759055, 5.90411, 4.081267], [5.917769, 0.018241, 4.082037], [11.626137, 5.830146, 4.07922], [5.862116, 5.779556, 4.081498], [2.935887, 0.008359, 4.441743], [8.518966, 4.905513, 14.716188], [5.017655, 0.329852, 14.715649], [7.260473, -1.507954, 14.715418], [9.598518, -3.169032, 14.71337], [6.139389, 6.702547, 15.075893], [10.514018, 5.245711, 12.634258], [7.063145, 0.572632, 12.732562], [6.443167, 4.710195, 12.734768], [2.922576, -0.044512, 12.718558], [5.218513, -1.740134, 12.731675], [6.72631, 2.625896, 10.644724], [6.145001, 6.700009, 10.63689], [8.462433, 4.965857, 10.64482], [4.990188, 0.285934, 10.644629], [7.307619, -1.448218, 10.652558], [2.938603, 0.00608, 8.655191], [5.317788, -1.757035, 8.557774], [10.530045, 5.296304, 8.570891], [7.009453, 0.541597, 8.554681], [6.389475, 4.67916, 8.556887], [4.933654, 0.346279, 6.573261], [7.313232, -1.450756, 6.213555], [3.854103, 8.420824, 6.576078], [6.192147, 6.759746, 6.574031], [8.434966, 4.92194, 6.5738]]}}, {"cell": "Σ5(100) twist boundary with one S", "site": "in place of one Au, 1.0 Å from site 1, with like sites only 2.70 Å apart, 4 neighbours at 2.40–2.55 Å and the next at 3.07", "energy_from_the_grain_eV": -0.763, "k_mesh": [4, 4, 2], "energy_eV": -1304088.6297781009, "stress_GPa": [[1.5644, -0.0354, -0.2551], [-0.0354, 1.2673, -0.0499], [-0.2551, -0.0499, 0.119]], "total_site_moment_bohr_magnetons": 0.0, "start_made_by": "relaxation in the learned potential PET-OMat", "start_angstrom": {"symbols": ["Au", "Au", "Au", "Au", "Au", "Au", "Au", "Au", "Au", "Au", "Au", "Au", "Au", "Au", "Au", "Au", "Au", "Au", "Au", "Au", "Au", "Au", "Au", "Au", "Au", "Au", "S", "Au", "Au", "Au", "Au", "Au", "Au", "Au", "Au", "Au", "Au", "Au", "Au", "Au", "Au", "Au", "Au", "Au", "Au", "Au", "Au", "Au", "Au", "Au", "Au", "Au", "Au", "Au", "Au", "Au", "Au", "Au", "Au", "Au", "Au", "Au", "Au", "Au", "Au", "Au", "Au", "Au", "Au", "Au", "Au", "Au", "Au", "Au", "Au", "Au", "Au", "Au", "Au", "Au", "Au", "Au", "Au", "Au", "Au", "Au", "Au", "Au", "Au", "Au", "Au", "Au", "Au", "Au", "Au", "Au", "Au", "Au", "Au", "Au"], "cell": [[8.748961, -2.91632, 0.0], [2.91632, 8.748961, 0.0], [1.749792, -0.583264, 21.268301]], "positions": [[10.783707, 2.012055, 16.823709], [4.719276, 2.296841, 16.857471], [4.867407, 5.264414, 17.191173], [7.85009, 2.476439, 17.132119], [10.51415, -0.692899, 17.254245], [12.03809, 3.797664, 19.126824], [6.281597, 3.803875, 19.201544], [9.208454, 0.982167, 19.216235], [3.373999, 0.923259, 19.215657], [3.375656, 3.802133, 19.122047], [0.119264, 0.021686, 0.054941], [10.627727, -0.537215, 21.268479], [10.636976, 2.370651, 21.245763], [3.019113, 2.969189, 6.9e-05], [3.007036, 5.866143, -0.014214], [1.605403, 1.47917, 2.097769], [10.262106, 1.51089, 2.086976], [10.278834, 4.355552, 2.099282], [4.451568, 4.416074, 1.99933], [7.41413, 1.544682, 2.098006], [2.990152, 3.00727, 4.09005], [3.045248, 5.88467, 4.108253], [5.853097, 2.963381, 4.063191], [8.84548, -0.034904, 4.071771], [8.784967, 2.926847, 4.437759], [2.546383, 1.940148, 14.680442], [10.624969, 3.927439, 15.400147], [4.239633, 4.229596, 14.757717], [6.611713, 2.502856, 14.715345], [8.971384, 0.77232, 14.927471], [4.569572, 2.292876, 12.626643], [3.971762, 6.330935, 12.817854], [9.218254, -1.176159, 12.713036], [8.659662, 2.802851, 12.686895], [10.953315, 1.154745, 12.773278], [9.550311, -3.26065, 10.648656], [8.977397, 0.823428, 10.631581], [2.527247, 2.001055, 10.624278], [10.729746, 3.159747, 10.684244], [4.285832, 4.352026, 10.678893], [8.706696, 2.896822, 8.660424], [2.324857, 4.039703, 8.564385], [4.597477, 2.349917, 8.552107], [4.004577, 6.337704, 8.57855], [9.227615, -1.193587, 8.54554], [10.709944, 3.218618, 6.572692], [4.375481, 4.36563, 6.22518], [6.704764, 2.545741, 6.583737], [9.031412, 0.907342, 6.590532], [2.518029, 1.978484, 6.545699], [4.856669, -0.586504, 17.219274], [10.64663, 5.565776, 17.162546], [7.699692, -0.357341, 17.193473], [1.991103, -0.588773, 17.169098], [7.700135, 5.351722, 17.231186], [6.237499, 0.996982, 19.202528], [9.177674, -2.043467, 19.315514], [6.229398, 6.7505, 19.295958], [9.211479, 3.871165, 19.188376], [9.200396, 6.803759, 19.281346], [5.970781, 2.977211, 0.009289], [7.698955, 5.304356, 21.30761], [4.792496, -0.531409, 21.294413], [8.855114, 5.853176, 0.019822], [5.958114, 0.098049, 0.030455], [7.432952, 4.402183, 2.08694], [4.430925, -1.383681, 2.114258], [4.454578, 1.465914, 2.100801], [7.364639, -1.413967, 2.003113], [4.478527, 7.361803, 2.112417], [8.810942, 5.923572, 4.092722], [5.976335, 0.066738, 4.111926], [11.66781, 5.872321, 4.068043], [5.917916, 5.799362, 4.075808], [2.949971, 0.003224, 4.440537], [8.383035, 4.781014, 14.652416], [4.816909, 0.280103, 14.66717], [7.062808, -1.48974, 14.776825], [9.543631, -3.193307, 14.717806], [6.117698, 6.613366, 15.03169], [10.420243, 5.226188, 12.634718], [6.923743, 0.520322, 12.682642], [6.296031, 4.653185, 12.763115], [2.795148, -0.119794, 12.677386], [5.130488, -1.812353, 12.717511], [6.608459, 2.591632, 10.616082], [6.049002, 6.642917, 10.635424], [8.353249, 4.909624, 10.663646], [4.878433, 0.241288, 10.640596], [7.212961, -1.484884, 10.620932], [2.863361, -0.034286, 8.647278], [5.24886, -1.806729, 8.557899], [10.448425, 5.249663, 8.571691], [6.919811, 0.51456, 8.559243], [6.310976, 4.638891, 8.559889], [4.868308, 0.299946, 6.570807], [7.293885, -1.463995, 6.218966], [3.791656, 8.372682, 6.583128], [6.118505, 6.726354, 6.594206], [8.362406, 4.892863, 6.556064]]}, "relaxed_by_dft_angstrom": {"symbols": ["Au", "Au", "Au", "Au", "Au", "Au", "Au", "Au", "Au", "Au", "Au", "Au", "Au", "Au", "Au", "Au", "Au", "Au", "Au", "Au", "Au", "Au", "Au", "Au", "Au", "Au", "S", "Au", "Au", "Au", "Au", "Au", "Au", "Au", "Au", "Au", "Au", "Au", "Au", "Au", "Au", "Au", "Au", "Au", "Au", "Au", "Au", "Au", "Au", "Au", "Au", "Au", "Au", "Au", "Au", "Au", "Au", "Au", "Au", "Au", "Au", "Au", "Au", "Au", "Au", "Au", "Au", "Au", "Au", "Au", "Au", "Au", "Au", "Au", "Au", "Au", "Au", "Au", "Au", "Au", "Au", "Au", "Au", "Au", "Au", "Au", "Au", "Au", "Au", "Au", "Au", "Au", "Au", "Au", "Au", "Au", "Au", "Au", "Au", "Au"], "cell": [[8.748961, -2.91632, 0.0], [2.91632, 8.748961, 0.0], [1.749792, -0.583264, 21.268301]], "positions": [[10.75452, 2.00709, 16.842444], [4.737777, 2.308199, 16.867361], [4.84647, 5.285852, 17.187776], [7.811955, 2.45629, 17.146764], [10.535844, -0.691092, 17.258193], [12.029378, 3.797168, 19.146519], [6.258365, 3.794625, 19.20619], [9.198731, 0.981718, 19.227508], [3.374624, 0.919903, 19.218844], [3.369352, 3.808995, 19.138622], [0.1182, 0.025161, 0.044121], [10.628559, -0.530524, 21.273572], [10.623536, 2.375136, 21.261269], [3.017152, 2.966529, 0.009766], [3.006522, 5.866335, -0.002408], [1.603594, 1.482218, 2.095399], [10.264727, 1.515829, 2.100413], [10.284072, 4.356752, 2.099305], [4.459747, 4.418187, 2.002168], [7.416926, 1.545989, 2.110474], [2.990628, 3.00562, 4.091085], [3.056335, 5.882379, 4.105937], [5.846237, 2.958886, 4.071295], [8.844974, -0.036372, 4.07818], [8.7842, 2.926357, 4.440771], [2.550226, 1.947355, 14.680149], [10.636044, 3.923056, 15.397683], [4.24203, 4.234934, 14.754315], [6.612473, 2.539284, 14.707751], [8.95718, 0.786827, 14.917062], [4.566368, 2.30195, 12.627175], [3.981498, 6.327217, 12.797548], [9.220714, -1.174793, 12.721291], [8.672976, 2.817377, 12.685788], [10.952199, 1.165363, 12.76672], [9.545627, -3.259316, 10.642984], [8.976794, 0.82032, 10.631844], [2.525785, 1.999938, 10.625171], [10.73401, 3.156314, 10.664628], [4.293729, 4.345441, 10.667405], [8.699173, 2.894164, 8.65598], [2.319796, 4.037952, 8.561616], [4.598567, 2.346973, 8.554631], [4.003748, 6.328379, 8.566789], [9.222841, -1.195442, 8.545225], [10.707609, 3.219075, 6.565944], [4.376824, 4.36285, 6.227996], [6.708029, 2.537734, 6.586639], [9.034547, 0.905456, 6.593006], [2.521416, 1.975145, 6.547903], [4.858082, -0.606171, 17.209775], [10.650176, 5.563855, 17.170443], [7.716402, -0.364259, 17.193285], [1.992925, -0.591374, 17.17334], [7.677213, 5.329436, 17.238263], [6.227726, 0.978159, 19.201611], [9.172917, -2.037429, 19.30471], [6.22832, 6.746037, 19.296285], [9.207035, 3.864703, 19.183422], [9.19763, 6.790921, 19.276298], [5.957731, 2.969251, 0.014313], [7.697817, 5.297967, 21.2962], [4.79226, -0.533631, 21.293059], [8.855861, 5.854512, 0.027046], [5.956293, 0.093539, 0.032405], [7.428864, 4.396682, 2.088823], [4.438813, -1.39007, 2.103147], [4.45321, 1.463251, 2.102909], [7.375509, -1.408096, 2.001148], [4.48473, 7.366419, 2.10634], [8.824675, 5.916099, 4.082504], [5.971892, 0.060311, 4.110553], [11.67564, 5.872277, 4.063101], [5.931844, 5.801451, 4.071732], [2.955584, 0.003909, 4.438421], [8.392632, 4.803772, 14.661327], [4.834279, 0.30533, 14.675798], [7.066026, -1.479475, 14.764338], [9.561913, -3.201371, 14.708549], [6.130402, 6.618083, 15.026201], [10.427447, 5.209982, 12.62245], [6.931676, 0.530619, 12.686311], [6.307728, 4.662913, 12.754513], [2.799791, -0.113071, 12.67776], [5.128587, -1.799619, 12.715624], [6.610823, 2.587107, 10.623926], [6.045235, 6.646594, 10.629974], [8.354604, 4.909399, 10.655265], [4.876744, 0.244548, 10.643665], [7.209457, -1.493196, 10.631248], [2.851416, -0.03451, 8.648155], [5.238826, -1.804908, 8.561111], [10.443978, 5.24994, 8.559578], [6.920487, 0.504038, 8.568241], [6.314306, 4.636208, 8.552798], [4.870863, 0.300155, 6.574994], [7.288435, -1.468211, 6.218213], [3.785247, 8.370984, 6.580715], [6.116678, 6.730474, 6.591964], [8.360973, 4.897489, 6.551695]]}}, {"cell": "Σ5(100) twist boundary with one S", "site": "in place of one Au, 1.3 Å from site 1, with like sites only 2.70 Å apart, 4 neighbours at 2.39–2.53 Å and the next at 3.00", "energy_from_the_grain_eV": -0.67, "k_mesh": [4, 4, 2], "energy_eV": -1304088.5366620354, "stress_GPa": [[1.4807, -0.0531, 0.3427], [-0.0531, 1.2115, 0.2343], [0.3427, 0.2343, 0.1247]], "total_site_moment_bohr_magnetons": 0.0, "start_made_by": "relaxation in the learned potential PET-OMat", "start_angstrom": {"symbols": ["Au", "Au", "Au", "Au", "Au", "Au", "Au", "Au", "Au", "Au", "Au", "Au", "Au", "Au", "Au", "Au", "Au", "Au", "Au", "Au", "Au", "Au", "Au", "Au", "Au", "Au", "Au", "Au", "Au", "Au", "Au", "Au", "Au", "Au", "Au", "Au", "Au", "Au", "Au", "Au", "Au", "Au", "Au", "Au", "Au", "Au", "Au", "S", "Au", "Au", "Au", "Au", "Au", "Au", "Au", "Au", "Au", "Au", "Au", "Au", "Au", "Au", "Au", "Au", "Au", "Au", "Au", "Au", "Au", "Au", "Au", "Au", "Au", "Au", "Au", "Au", "Au", "Au", "Au", "Au", "Au", "Au", "Au", "Au", "Au", "Au", "Au", "Au", "Au", "Au", "Au", "Au", "Au", "Au", "Au", "Au", "Au", "Au", "Au", "Au"], "cell": [[8.748961, -2.91632, 0.0], [2.91632, 8.748961, 0.0], [1.749792, -0.583264, 21.268301]], "positions": [[10.709099, 2.320761, 17.220317], [4.756061, 2.341777, 16.882519], [4.847689, 5.332425, 17.200714], [7.819655, 2.451099, 17.145973], [10.613069, -0.496728, 17.255829], [12.122002, 3.912324, 19.158379], [6.343611, 3.845643, 19.232709], [9.23109, 0.977812, 19.289712], [3.446005, 0.988854, 19.173893], [3.476224, 3.866373, 19.21823], [0.221235, 0.12978, -0.014836], [10.785176, -0.469513, 21.272062], [10.741012, 2.429765, 21.2793], [3.19708, 3.036708, 0.038733], [3.15083, 5.931043, 0.009891], [1.804276, 1.600017, 2.038592], [10.49657, 1.62005, 2.109881], [10.458894, 4.453408, 2.054422], [4.65275, 4.537776, 2.128826], [7.578092, 1.566247, 2.14798], [3.294465, 3.124037, 4.138168], [3.291763, 6.069072, 4.28465], [6.170555, 3.57806, 4.563012], [9.17499, 0.062244, 4.088375], [9.039064, 2.988189, 4.237668], [2.518605, 1.910268, 14.700972], [10.684175, 3.213198, 14.688784], [4.170529, 4.27135, 14.790872], [6.563896, 2.556301, 14.730351], [9.013877, 0.837817, 15.056344], [4.508791, 2.278473, 12.646433], [3.983324, 6.310277, 12.738401], [9.137554, -1.193677, 12.768633], [8.565338, 2.783344, 12.708705], [10.886627, 1.091454, 12.741609], [9.437166, -3.298955, 10.655283], [8.843323, 0.77571, 10.627596], [2.383837, 1.959595, 10.66533], [10.593562, 3.105352, 10.688102], [4.157549, 4.267694, 10.635272], [8.501319, 2.859123, 8.629299], [2.083538, 3.947275, 8.548586], [4.411959, 2.254593, 8.517223], [3.831803, 6.280325, 8.660392], [9.064276, -1.281604, 8.546488], [10.501125, 3.155845, 6.579681], [4.114169, 4.352513, 6.487939], [6.418766, 1.593838, 5.858469], [8.707205, 0.885121, 6.634987], [2.234764, 1.990707, 6.414797], [4.893352, -0.587413, 17.221331], [10.586053, 5.259453, 16.886756], [7.768729, -0.488935, 17.214974], [1.989018, -0.475046, 17.142655], [7.698674, 5.352242, 17.254653], [6.3156, 1.018031, 19.17808], [9.231128, -1.997663, 19.220246], [6.293463, 6.799566, 19.276891], [9.255227, 3.904152, 19.193998], [9.293879, 6.794353, 19.238975], [6.085789, 3.049826, 0.062063], [7.83108, 5.382684, 21.31964], [4.912226, -0.438422, 21.238643], [8.958011, 5.907611, 0.009926], [6.083702, 0.156458, 0.018712], [7.536339, 4.436663, 2.109565], [4.651191, -1.215019, 2.010553], [4.72596, 1.638034, 2.194164], [7.550411, -1.339354, 1.995951], [4.584573, 7.479319, 2.034005], [8.974541, 5.855374, 4.075452], [6.151913, -0.071977, 4.111381], [11.815719, 6.018883, 4.047623], [6.156281, 6.223961, 3.986457], [3.02191, 0.246108, 4.280474], [8.360309, 4.810252, 14.70715], [4.829884, 0.29389, 14.685072], [7.07136, -1.55115, 14.807516], [9.480165, -3.257098, 14.729439], [6.094636, 6.661739, 15.050548], [10.353219, 5.197399, 12.661554], [6.8659, 0.48342, 12.715052], [6.241342, 4.610949, 12.757784], [2.735637, -0.113378, 12.70211], [5.052545, -1.828052, 12.751925], [6.495924, 2.523932, 10.631359], [5.947342, 6.596172, 10.657427], [8.240523, 4.864219, 10.675562], [4.734368, 0.193676, 10.642447], [7.085821, -1.557309, 10.662994], [2.689953, -0.063142, 8.64254], [5.086352, -1.910486, 8.563935], [10.267303, 5.15164, 8.599257], [6.719242, 0.454633, 8.632075], [6.177545, 4.483447, 8.565849], [4.602114, 0.093162, 6.583666], [7.227138, -1.715592, 6.335892], [3.65877, 8.238856, 6.585619], [5.886563, 6.568292, 6.6661], [8.113471, 4.780418, 6.466803]]}, "relaxed_by_dft_angstrom": {"symbols": ["Au", "Au", "Au", "Au", "Au", "Au", "Au", "Au", "Au", "Au", "Au", "Au", "Au", "Au", "Au", "Au", "Au", "Au", "Au", "Au", "Au", "Au", "Au", "Au", "Au", "Au", "Au", "Au", "Au", "Au", "Au", "Au", "Au", "Au", "Au", "Au", "Au", "Au", "Au", "Au", "Au", "Au", "Au", "Au", "Au", "Au", "Au", "S", "Au", "Au", "Au", "Au", "Au", "Au", "Au", "Au", "Au", "Au", "Au", "Au", "Au", "Au", "Au", "Au", "Au", "Au", "Au", "Au", "Au", "Au", "Au", "Au", "Au", "Au", "Au", "Au", "Au", "Au", "Au", "Au", "Au", "Au", "Au", "Au", "Au", "Au", "Au", "Au", "Au", "Au", "Au", "Au", "Au", "Au", "Au", "Au", "Au", "Au", "Au", "Au"], "cell": [[8.748961, -2.91632, 0.0], [2.91632, 8.748961, 0.0], [1.749792, -0.583264, 21.268301]], "positions": [[10.725611, 2.332427, 17.222952], [4.761166, 2.353672, 16.894317], [4.854448, 5.3394, 17.205524], [7.835577, 2.457372, 17.135519], [10.605127, -0.484325, 17.254103], [12.135052, 3.907959, 19.173787], [6.344321, 3.844364, 19.21674], [9.234803, 0.992044, 19.285555], [3.445427, 0.996866, 19.182447], [3.474868, 3.863127, 19.222474], [0.214813, 0.128024, -0.008976], [10.762654, -0.469477, 21.274493], [10.740066, 2.431123, 21.28071], [3.191005, 3.034445, 0.031585], [3.155204, 5.92867, 0.011185], [1.788039, 1.599275, 2.030471], [10.486224, 1.609807, 2.097874], [10.454902, 4.448676, 2.064743], [4.648791, 4.525646, 2.119277], [7.558509, 1.583783, 2.156083], [3.277092, 3.13542, 4.140402], [3.289234, 6.060727, 4.281459], [6.155974, 3.575904, 4.564649], [9.156159, 0.055249, 4.078829], [9.054229, 2.991904, 4.218131], [2.519502, 1.903005, 14.707475], [10.675211, 3.218005, 14.689226], [4.163019, 4.277808, 14.788678], [6.549265, 2.567142, 14.732063], [9.000135, 0.834482, 15.039219], [4.501464, 2.273468, 12.654456], [3.966123, 6.310582, 12.725431], [9.140412, -1.196095, 12.771271], [8.55979, 2.778566, 12.71217], [10.880322, 1.089435, 12.746428], [9.435771, -3.293961, 10.655758], [8.851097, 0.7807, 10.638132], [2.394696, 1.954147, 10.669557], [10.595855, 3.107242, 10.679342], [4.161005, 4.267266, 10.640351], [8.499161, 2.850373, 8.637082], [2.098591, 3.942111, 8.55166], [4.428124, 2.260168, 8.517566], [3.846118, 6.26942, 8.654796], [9.063392, -1.274915, 8.548696], [10.493854, 3.153329, 6.583548], [4.114825, 4.346986, 6.494575], [6.435522, 1.600883, 5.876881], [8.737063, 0.878344, 6.629022], [2.229563, 1.967375, 6.412872], [4.894697, -0.586678, 17.229765], [10.606384, 5.266925, 16.901309], [7.765937, -0.474709, 17.213568], [1.99496, -0.463885, 17.144131], [7.701127, 5.355156, 17.245147], [6.316307, 1.016625, 19.172215], [9.233621, -1.99276, 19.213408], [6.303094, 6.804332, 19.278842], [9.259879, 3.910209, 19.196047], [9.300593, 6.7828, 19.23314], [6.074257, 3.037969, 0.053433], [7.827301, 5.370334, 21.311754], [4.914243, -0.446783, 21.237129], [8.967634, 5.913123, 0.013111], [6.076276, 0.150167, 0.008182], [7.535346, 4.43273, 2.102798], [4.639408, -1.233437, 2.016454], [4.70869, 1.622134, 2.18667], [7.539559, -1.332446, 2.003269], [4.584161, 7.484512, 2.030518], [8.956229, 5.876158, 4.075538], [6.152287, -0.065261, 4.12537], [11.807989, 6.01404, 4.051866], [6.127551, 6.205932, 3.992272], [3.040808, 0.250323, 4.24316], [8.349219, 4.805272, 14.700244], [4.836639, 0.296537, 14.696839], [7.069661, -1.562072, 14.810862], [9.472748, -3.259942, 14.729159], [6.078182, 6.665599, 15.041263], [10.341497, 5.196237, 12.656132], [6.863477, 0.480496, 12.730052], [6.234187, 4.619986, 12.753938], [2.735083, -0.124626, 12.712695], [5.047275, -1.826731, 12.755295], [6.495162, 2.534636, 10.652078], [5.950586, 6.606035, 10.6497], [8.243896, 4.870608, 10.67164], [4.73823, 0.193676, 10.647825], [7.089014, -1.547732, 10.665348], [2.689433, -0.063118, 8.64486], [5.114607, -1.898522, 8.553434], [10.284795, 5.15343, 8.595292], [6.726022, 0.479842, 8.64949], [6.186263, 4.485621, 8.565353], [4.583215, 0.103469, 6.576577], [7.244821, -1.739177, 6.342423], [3.676746, 8.212412, 6.57628], [5.919691, 6.568525, 6.666221], [8.13256, 4.766021, 6.465707]]}}, {"cell": "Σ5(100) twist boundary with one S", "site": "in place of one Au, 1.4 Å from site 3, 4 neighbours at 2.42–2.68 Å and the next at 3.01", "energy_from_the_grain_eV": -0.594, "k_mesh": [4, 4, 2], "energy_eV": -1304088.4559744212, "stress_GPa": [[1.0812, -0.0015, -0.3544], [-0.0015, 1.2071, -0.1889], [-0.3544, -0.1889, -0.1626]], "total_site_moment_bohr_magnetons": 0.0, "start_made_by": "relaxation in the learned potential PET-OMat", "start_angstrom": {"symbols": ["Au", "Au", "Au", "Au", "Au", "Au", "Au", "Au", "Au", "Au", "Au", "Au", "Au", "Au", "Au", "Au", "Au", "Au", "Au", "Au", "Au", "Au", "Au", "Au", "Au", "Au", "Au", "Au", "Au", "Au", "Au", "Au", "Au", "Au", "Au", "Au", "Au", "Au", "Au", "Au", "Au", "Au", "Au", "Au", "Au", "Au", "Au", "Au", "Au", "Au", "Au", "Au", "Au", "Au", "Au", "Au", "Au", "Au", "Au", "Au", "Au", "Au", "Au", "Au", "Au", "Au", "Au", "Au", "Au", "S", "Au", "Au", "Au", "Au", "Au", "Au", "Au", "Au", "Au", "Au", "Au", "Au", "Au", "Au", "Au", "Au", "Au", "Au", "Au", "Au", "Au", "Au", "Au", "Au", "Au", "Au", "Au", "Au", "Au", "Au"], "cell": [[8.748961, -2.91632, 0.0], [2.91632, 8.748961, 0.0], [1.749792, -0.583264, 21.268301]], "positions": [[10.44806, 2.20752, 17.180355], [4.654582, 2.322407, 16.845156], [4.574259, 5.257416, 17.205542], [7.602176, 2.289628, 17.211774], [10.342813, -0.69839, 17.150659], [11.821275, 3.72674, 19.200269], [6.023511, 3.709857, 19.186281], [8.971992, 0.796035, 19.263177], [3.104421, 0.828331, 19.197316], [3.153614, 3.670268, 19.142606], [-0.132693, -0.142757, 0.035885], [10.350683, -0.715801, 21.24424], [10.391227, 2.269599, 21.23307], [2.810669, 2.825448, -0.0506], [2.792345, 5.776351, 0.025064], [1.362511, 1.335926, 1.953392], [10.028534, 1.332938, 1.977046], [9.997496, 4.255933, 2.082688], [4.217883, 4.264018, 1.947608], [7.207647, 1.409976, 2.030227], [2.829224, 2.799748, 4.00716], [2.646342, 5.56325, 4.002799], [5.681791, 2.848997, 4.104728], [8.733816, -0.185438, 4.061458], [8.582948, 2.934655, 4.284316], [2.762338, 2.060211, 14.714991], [10.962406, 3.290579, 14.753151], [4.448269, 4.355936, 14.6784], [6.757395, 2.715683, 14.694601], [9.073453, 0.885824, 15.052291], [4.771132, 2.370442, 12.627906], [4.267883, 6.471981, 12.750122], [9.471479, -1.055563, 12.718529], [8.878713, 2.920215, 12.743282], [11.161582, 1.246114, 12.719612], [9.80073, -3.131315, 10.66014], [9.179778, 0.954288, 10.646718], [2.757811, 2.128509, 10.625293], [10.987841, 3.272747, 10.651169], [4.549889, 4.465805, 10.663682], [8.944073, 2.974309, 8.614853], [2.530748, 4.195459, 8.588008], [4.862916, 2.503051, 8.605454], [4.36371, 6.444309, 8.563152], [9.441463, -1.024247, 8.577284], [11.089917, 3.320934, 6.614824], [4.509106, 4.398456, 6.268187], [6.924152, 2.737915, 6.543526], [9.28803, 1.069107, 6.427038], [2.746698, 2.157296, 6.645976], [4.585328, -0.681916, 17.192983], [10.477399, 5.24182, 16.855655], [7.46905, -0.543634, 17.188875], [1.729966, -0.668417, 17.228088], [7.444736, 5.174851, 17.160227], [5.982985, 0.854362, 19.147512], [8.906105, -2.145654, 19.167455], [6.035971, 6.627296, 19.2863], [8.986943, 3.790535, 19.158625], [8.979647, 6.627968, 19.172652], [5.734428, 2.843401, -0.04433], [7.443304, 5.175886, 21.275631], [4.556263, -0.67489, 21.235743], [8.631312, 5.769848, 0.007287], [5.708069, -0.071191, -0.013113], [7.119181, 4.29486, 2.056134], [4.166327, -1.514832, 1.982751], [4.285848, 1.310174, 2.070206], [7.196944, -1.617556, 2.094102], [4.263279, 8.007225, 3.283897], [8.259427, 5.949005, 4.103703], [5.934669, -0.026114, 4.07663], [10.965703, 5.493284, 4.52739], [5.473684, 5.740034, 3.988988], [3.178278, 0.048927, 4.667015], [8.598057, 4.960202, 14.718545], [5.108936, 0.360081, 14.744807], [7.354177, -1.48236, 14.676206], [9.687526, -3.091878, 14.704293], [6.164506, 6.72517, 15.053638], [10.624953, 5.283633, 12.634598], [7.149886, 0.631433, 12.726056], [6.575916, 4.764115, 12.716605], [3.043066, 0.019597, 12.722785], [5.329844, -1.676268, 12.713198], [6.871353, 2.706426, 10.657267], [6.308188, 6.765094, 10.636417], [8.628055, 5.0222, 10.634413], [5.120249, 0.363128, 10.627225], [7.438183, -1.375119, 10.647136], [3.106464, 0.06284, 8.636693], [5.467695, -1.673402, 8.531552], [10.72168, 5.350912, 8.63124], [7.157498, 0.677426, 8.552286], [6.650463, 4.749563, 8.537458], [5.084681, 0.490007, 6.608119], [7.43668, -1.231055, 6.370184], [4.020903, 8.570556, 6.647859], [6.415344, 6.664869, 6.465254], [8.812545, 4.968628, 6.543741]]}, "relaxed_by_dft_angstrom": {"symbols": ["Au", "Au", "Au", "Au", "Au", "Au", "Au", "Au", "Au", "Au", "Au", "Au", "Au", "Au", "Au", "Au", "Au", "Au", "Au", "Au", "Au", "Au", "Au", "Au", "Au", "Au", "Au", "Au", "Au", "Au", "Au", "Au", "Au", "Au", "Au", "Au", "Au", "Au", "Au", "Au", "Au", "Au", "Au", "Au", "Au", "Au", "Au", "Au", "Au", "Au", "Au", "Au", "Au", "Au", "Au", "Au", "Au", "Au", "Au", "Au", "Au", "Au", "Au", "Au", "Au", "Au", "Au", "Au", "Au", "S", "Au", "Au", "Au", "Au", "Au", "Au", "Au", "Au", "Au", "Au", "Au", "Au", "Au", "Au", "Au", "Au", "Au", "Au", "Au", "Au", "Au", "Au", "Au", "Au", "Au", "Au", "Au", "Au", "Au", "Au"], "cell": [[8.748961, -2.91632, 0.0], [2.91632, 8.748961, 0.0], [1.749792, -0.583264, 21.268301]], "positions": [[10.444449, 2.21671, 17.181994], [4.651869, 2.31911, 16.849319], [4.571215, 5.258195, 17.205666], [7.598621, 2.288053, 17.218123], [10.342837, -0.693602, 17.141211], [11.821518, 3.730472, 19.19822], [6.015337, 3.706183, 19.183389], [8.96792, 0.79831, 19.261988], [3.11254, 0.83491, 19.178991], [3.146879, 3.674835, 19.145386], [-0.126457, -0.133971, 0.027146], [10.358698, -0.709558, 21.234222], [10.39218, 2.273309, 21.23048], [2.812021, 2.830595, -0.045768], [2.797712, 5.787072, 0.033006], [1.359584, 1.337961, 1.952402], [10.030617, 1.33648, 1.974801], [10.002953, 4.246171, 2.086126], [4.223586, 4.271961, 1.95206], [7.210584, 1.422534, 2.036768], [2.809697, 2.796015, 3.999646], [2.668189, 5.555764, 4.007976], [5.662448, 2.834258, 4.122093], [8.72243, -0.190901, 4.061542], [8.584027, 2.918935, 4.287526], [2.773911, 2.0593, 14.707207], [10.969151, 3.291555, 14.750084], [4.453039, 4.355511, 14.679885], [6.766686, 2.72687, 14.701288], [9.082109, 0.895661, 15.048323], [4.789087, 2.3731, 12.625385], [4.266447, 6.475393, 12.745677], [9.476708, -1.054055, 12.710055], [8.887792, 2.928358, 12.74851], [11.17186, 1.241259, 12.715661], [9.799832, -3.132818, 10.647737], [9.186527, 0.954552, 10.643971], [2.759183, 2.116303, 10.627613], [10.978027, 3.274401, 10.652971], [4.542608, 4.462979, 10.661314], [8.936199, 2.98187, 8.625589], [2.527136, 4.187049, 8.587784], [4.857471, 2.484976, 8.619268], [4.330008, 6.446344, 8.567055], [9.440726, -1.027802, 8.572864], [11.05427, 3.328684, 6.605291], [4.509223, 4.397567, 6.295088], [6.931567, 2.731278, 6.557052], [9.290828, 1.06981, 6.43181], [2.744457, 2.151481, 6.640095], [4.586396, -0.687947, 17.193995], [10.479162, 5.242006, 16.854574], [7.466699, -0.547608, 17.194832], [1.734521, -0.670189, 17.216531], [7.438035, 5.171523, 17.158834], [5.984783, 0.850997, 19.156394], [8.910286, -2.149429, 19.153619], [6.030623, 6.631021, 19.283955], [8.982816, 3.792258, 19.160937], [8.976435, 6.624304, 19.174483], [5.73233, 2.851239, -0.039462], [7.437528, 5.184189, 21.280512], [4.553329, -0.672507, 21.234078], [8.636407, 5.768553, 0.004875], [5.719718, -0.071511, -0.015652], [7.124247, 4.294125, 2.059156], [4.175389, -1.510371, 1.97646], [4.290735, 1.308117, 2.062877], [7.20108, -1.611752, 2.075119], [4.285685, 7.996678, 3.290014], [8.271703, 5.944063, 4.08911], [5.934795, -0.036951, 4.063156], [10.956543, 5.498556, 4.520068], [5.488505, 5.708819, 3.997062], [3.175159, 0.052618, 4.682414], [8.603381, 4.967522, 14.717604], [5.121261, 0.36244, 14.748159], [7.365887, -1.478215, 14.680024], [9.694896, -3.084489, 14.697996], [6.169378, 6.729247, 15.049438], [10.63264, 5.292071, 12.627637], [7.163125, 0.635258, 12.733788], [6.570939, 4.770843, 12.717808], [3.051994, 0.019565, 12.723608], [5.338975, -1.678396, 12.718036], [6.879132, 2.704405, 10.665556], [6.297541, 6.768987, 10.639273], [8.614183, 5.027639, 10.638057], [5.122383, 0.354109, 10.634292], [7.43727, -1.371193, 10.648956], [3.109355, 0.056368, 8.624748], [5.458645, -1.679457, 8.527815], [10.701597, 5.360615, 8.623887], [7.157497, 0.670243, 8.558442], [6.616954, 4.749326, 8.546142], [5.09597, 0.508287, 6.597734], [7.436342, -1.234293, 6.382114], [4.016612, 8.553569, 6.651093], [6.408099, 6.668857, 6.469505], [8.777061, 4.958235, 6.536846]]}}, {"cell": "Σ5(100) twist boundary with one S", "site": "interstitial, 4 neighbours at 2.39–2.46 Å and the next at 2.91", "energy_from_the_grain_eV": -0.485, "k_mesh": [4, 4, 2], "energy_eV": -1317251.752364069, "stress_GPa": [[-0.1029, -0.1157, 0.1175], [-0.1157, -0.0934, 0.0422], [0.1175, 0.0422, -1.4273]], "total_site_moment_bohr_magnetons": 0.0, "start_made_by": "relaxation in the learned potential PET-OMat", "start_angstrom": {"symbols": ["Au", "Au", "Au", "Au", "Au", "Au", "Au", "Au", "Au", "Au", "Au", "Au", "Au", "Au", "Au", "Au", "Au", "Au", "Au", "Au", "Au", "Au", "Au", "Au", "Au", "Au", "Au", "Au", "Au", "Au", "Au", "Au", "Au", "Au", "Au", "Au", "Au", "Au", "Au", "Au", "Au", "Au", "Au", "Au", "Au", "Au", "Au", "Au", "Au", "Au", "Au", "Au", "Au", "Au", "Au", "Au", "Au", "Au", "Au", "Au", "Au", "Au", "Au", "Au", "Au", "Au", "Au", "Au", "Au", "Au", "Au", "Au", "Au", "Au", "Au", "Au", "Au", "Au", "Au", "Au", "Au", "Au", "Au", "Au", "Au", "Au", "Au", "Au", "Au", "Au", "Au", "Au", "Au", "Au", "Au", "Au", "Au", "Au", "Au", "Au", "S"], "cell": [[8.748961, -2.91632, 0.0], [2.91632, 8.748961, 0.0], [1.749792, -0.583264, 21.268301]], "positions": [[10.608923, 2.29395, 17.217263], [4.714795, 2.352428, 16.88184], [4.738998, 5.366987, 17.203358], [7.744264, 2.408558, 17.195229], [10.508677, -0.544571, 17.232461], [12.009467, 3.878274, 19.173743], [6.196846, 3.813583, 19.168274], [9.145664, 0.912577, 19.28003], [3.311575, 0.965413, 19.187588], [3.346997, 3.823496, 19.1882], [0.097545, 0.064122, 0.01072], [10.62683, -0.541567, 21.301942], [10.630041, 2.363099, 21.24671], [3.010746, 2.990704, -0.032066], [3.00654, 5.889992, -0.024394], [1.645796, 1.438406, 2.062162], [10.346929, 1.482001, 2.073482], [10.31808, 4.381579, 2.022463], [4.510169, 4.460789, 1.985546], [7.452431, 1.495107, 2.114789], [3.268459, 2.914189, 4.056361], [3.088465, 5.810824, 4.127909], [6.095327, 3.118793, 4.097347], [9.181643, -0.117816, 4.118002], [8.984645, 2.907847, 4.189026], [2.649499, 1.956594, 14.741601], [10.798655, 3.259015, 14.726597], [4.28212, 4.303067, 14.779559], [6.642252, 2.642447, 14.75044], [9.052079, 0.877273, 15.095914], [4.629314, 2.330094, 12.682006], [4.123645, 6.370055, 12.815376], [9.276727, -1.110682, 12.807755], [8.684878, 2.84637, 12.758733], [10.985889, 1.1606, 12.797794], [9.624338, -3.236843, 10.797113], [8.973385, 0.879666, 10.647669], [2.500704, 2.055546, 10.755867], [10.746829, 3.152018, 10.755949], [4.297667, 4.373887, 10.716908], [8.650269, 3.015636, 8.64812], [2.255086, 4.136042, 8.593529], [4.44278, 2.32436, 8.747866], [4.019793, 6.337907, 8.6265], [9.22126, -1.132918, 8.581209], [10.694633, 3.501067, 6.560448], [4.260687, 4.413589, 6.301936], [6.304338, 2.439754, 6.738027], [9.073273, 1.245959, 6.57575], [2.424689, 2.163725, 6.541411], [4.770747, -0.601358, 17.232652], [10.544586, 5.270395, 16.870475], [7.66031, -0.479296, 17.216944], [1.898685, -0.505387, 17.193297], [7.601848, 5.314159, 17.230622], [6.188134, 0.967241, 19.173745], [9.124307, -2.033118, 19.214116], [6.193291, 6.763352, 19.271633], [9.170233, 3.889979, 19.161315], [9.194034, 6.754758, 19.200438], [5.96805, 3.00035, -0.074599], [7.700051, 5.318365, 21.225584], [4.763552, -0.513851, 21.21082], [8.863382, 5.884645, -0.000795], [5.961857, 0.05878, -0.004416], [7.416468, 4.39341, 1.962795], [4.428743, -1.342897, 1.990809], [4.505057, 1.580748, 1.908488], [7.413897, -1.360873, 2.067723], [4.486469, 7.346259, 2.044901], [8.780742, 5.915657, 3.914979], [5.619848, 0.24073, 3.978916], [11.679815, 5.754934, 4.067573], [5.943814, 5.929672, 4.041608], [2.833208, 0.039878, 4.421756], [8.48117, 4.881561, 14.737493], [4.981792, 0.334749, 14.730185], [7.20447, -1.503466, 14.768465], [9.554797, -3.180647, 14.745283], [6.154553, 6.712941, 15.095983], [10.462637, 5.250144, 12.680606], [6.993093, 0.564591, 12.742281], [6.384732, 4.680763, 12.787766], [2.890506, -0.074729, 12.779482], [5.181113, -1.771078, 12.778828], [6.640596, 2.625459, 10.686365], [6.097761, 6.641758, 10.688832], [8.385117, 4.946087, 10.711328], [4.885838, 0.241566, 10.721906], [7.24802, -1.452841, 10.698167], [2.809464, -0.032577, 8.778558], [5.263109, -1.833994, 8.559947], [10.540999, 5.202735, 8.842194], [6.877447, 0.529128, 8.689066], [6.310216, 4.620579, 8.614434], [4.588906, 0.273338, 6.664824], [7.104663, -2.44316, 6.380125], [3.942647, 8.448315, 6.633492], [6.07882, 6.634765, 6.65204], [7.90663, 4.561427, 6.169325], [7.27734, -0.171174, 5.675887]]}, "relaxed_by_dft_angstrom": {"symbols": ["Au", "Au", "Au", "Au", "Au", "Au", "Au", "Au", "Au", "Au", "Au", "Au", "Au", "Au", "Au", "Au", "Au", "Au", "Au", "Au", "Au", "Au", "Au", "Au", "Au", "Au", "Au", "Au", "Au", "Au", "Au", "Au", "Au", "Au", "Au", "Au", "Au", "Au", "Au", "Au", "Au", "Au", "Au", "Au", "Au", "Au", "Au", "Au", "Au", "Au", "Au", "Au", "Au", "Au", "Au", "Au", "Au", "Au", "Au", "Au", "Au", "Au", "Au", "Au", "Au", "Au", "Au", "Au", "Au", "Au", "Au", "Au", "Au", "Au", "Au", "Au", "Au", "Au", "Au", "Au", "Au", "Au", "Au", "Au", "Au", "Au", "Au", "Au", "Au", "Au", "Au", "Au", "Au", "Au", "Au", "Au", "Au", "Au", "Au", "Au", "S"], "cell": [[8.748961, -2.91632, 0.0], [2.91632, 8.748961, 0.0], [1.749792, -0.583264, 21.268301]], "positions": [[10.605712, 2.300699, 17.222503], [4.721122, 2.356731, 16.880236], [4.735091, 5.368737, 17.203636], [7.744089, 2.408304, 17.20217], [10.504807, -0.536742, 17.225157], [12.013505, 3.876363, 19.179231], [6.197374, 3.808325, 19.171266], [9.141147, 0.9153, 19.280354], [3.318258, 0.971491, 19.17588], [3.34824, 3.819178, 19.183712], [0.092714, 0.065565, 0.009109], [10.623954, -0.547439, 21.284051], [10.627705, 2.364008, 21.23915], [3.017268, 2.981337, -0.033952], [3.008488, 5.883273, -0.026577], [1.645494, 1.441124, 2.047424], [10.343022, 1.482629, 2.063817], [10.309857, 4.367991, 2.022524], [4.509179, 4.454492, 1.980956], [7.45769, 1.504342, 2.109273], [3.241966, 2.93894, 4.05882], [3.093125, 5.82266, 4.125511], [6.058295, 3.091689, 4.095683], [9.180494, -0.129716, 4.110249], [8.969686, 2.893981, 4.188924], [2.65285, 1.956304, 14.739134], [10.801863, 3.263222, 14.731299], [4.284524, 4.304549, 14.7721], [6.641141, 2.650637, 14.753694], [9.052801, 0.887046, 15.092507], [4.629726, 2.324741, 12.677181], [4.111878, 6.373918, 12.806472], [9.272948, -1.107827, 12.813126], [8.684597, 2.847821, 12.765582], [10.983504, 1.158773, 12.8001], [9.61623, -3.228806, 10.788106], [8.981294, 0.88151, 10.655137], [2.508114, 2.048443, 10.76009], [10.744829, 3.155242, 10.753079], [4.297514, 4.379685, 10.717351], [8.647081, 3.009112, 8.661194], [2.26996, 4.125142, 8.597315], [4.46113, 2.328592, 8.755707], [4.016784, 6.346586, 8.618767], [9.223307, -1.137876, 8.591529], [10.686347, 3.495156, 6.563193], [4.241781, 4.432316, 6.312587], [6.289514, 2.4561, 6.729254], [9.093447, 1.241734, 6.58824], [2.42842, 2.143193, 6.541654], [4.77239, -0.608305, 17.22918], [10.547708, 5.280127, 16.870986], [7.665401, -0.47881, 17.213391], [1.902597, -0.503393, 17.186551], [7.598689, 5.312037, 17.237274], [6.19117, 0.956405, 19.173228], [9.126678, -2.038743, 19.197003], [6.19148, 6.770481, 19.272769], [9.173624, 3.894449, 19.170592], [9.196548, 6.752591, 19.199033], [5.962309, 2.991435, -0.063352], [7.695297, 5.317231, 21.222807], [4.768264, -0.518103, 21.209052], [8.865621, 5.892525, 0.007059], [5.965189, 0.052452, -0.002416], [7.412199, 4.394562, 1.965103], [4.419252, -1.355636, 2.000464], [4.49774, 1.561926, 1.927442], [7.414116, -1.358253, 2.070592], [4.481544, 7.351149, 2.040819], [8.773076, 5.903239, 3.920136], [5.648824, 0.222125, 3.977203], [11.669878, 5.751574, 4.061604], [5.93437, 5.904723, 4.04857], [2.842301, 0.038316, 4.398372], [8.479414, 4.877416, 14.744159], [4.984542, 0.338272, 14.731191], [7.195396, -1.505969, 14.768275], [9.55009, -3.177179, 14.73859], [6.148615, 6.709914, 15.091574], [10.453031, 5.248598, 12.680352], [6.99348, 0.5687, 12.752111], [6.381841, 4.688108, 12.788355], [2.886093, -0.075992, 12.779475], [5.173039, -1.769576, 12.783921], [6.643659, 2.636058, 10.697], [6.088528, 6.655549, 10.688077], [8.381894, 4.955621, 10.709586], [4.894466, 0.236769, 10.712835], [7.247959, -1.447098, 10.708426], [2.810959, -0.024757, 8.771152], [5.279046, -1.812585, 8.558378], [10.534748, 5.211021, 8.833434], [6.89892, 0.545119, 8.689757], [6.310313, 4.641413, 8.621302], [4.582616, 0.2881, 6.656142], [7.111126, -2.448853, 6.390209], [3.959072, 8.43324, 6.615344], [6.106892, 6.64223, 6.645152], [7.928496, 4.543106, 6.197253], [7.291835, -0.17614, 5.687288]]}}], "run_times": ["r²SCAN equation of state in the DFT code (1 atoms): 14 s on 16 vCPUs (Intel Xeon).", "vibrations with the learned potential PET-OMat (108 atoms): 68 s on 16 vCPUs (Intel Xeon).", "search for sites, and vibrations, with the learned potential PET-OMat, 4 runs (96 to 108 atoms): 163 to 380 s each on 16 vCPUs (AMD EPYC, Intel Xeon).", "r²SCAN relaxation, 8 runs (96 to 108 atoms): 41 to 549 s each on 16 vCPUs (AMD EPYC, Intel Xeon).", "search for the boundary's structure with the learned potential PET-OMat, 3 runs (96 to 100 atoms): 54 to 71 s each on 16 vCPUs (AMD EPYC, Intel Xeon).", "r²SCAN relaxation, 9 runs (96 to 101 atoms): 173 to 700 s each on 60 vCPUs (AMD EPYC)."]}